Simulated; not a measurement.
{"series": "Quadrupole couplings: added H atoms in amorphous InGaZnO₄ of low density (4.75 g/cm³)", "what_changes": "the site", "about": "These values are gathered from the members' own records, and the series may have further members that aren't given here. A pair of members is compared in the methods that have both. The methods disagree on it if two put it in opposite orders, each by more than any stated margin, and it's otherwise too close to tell if one is within that margin. Signs are counted likewise. A percentage is null where the mean size is within the margin. Agreement between methods doesn't show that they're right.", "quantities": [{"quantity": "the size of ²H's C_Q at a hydroxyl's H at charge −1 (with two electrons trapped on metals), in MHz", "methods_and_checks": ["Plane-wave PAW DFT in VASP 6.6.1, with the potentials In_d, Ga_d_GW, Zn, O and H, at 450 eV, in a periodic amorphous cell of about 72 metal atoms, made self-consistent at the one k-point (¼, ¼, ¼). Each run begins with a rough one in PBEsol, which in a charged cell gives a BRMIX warning, as it starts from neutral atoms. Every run is a single point at a structure that r²SCAN relaxed in our DFT code, in a cell that a learned potential had quenched. A defect's structure is a minimum from a search about one site. It needn't be the lowest there, nor its charge the stable one. The cell has one defect for about 100 O, and a uniform background cancels any charge. Its O are matched to the perfect film's by the least movement, which also names any vacant site, and a distance from the defect is from the nearest of that site and its H. r²SCAN and LAK are meta-GGAs, and HSE06 is a screened hybrid. A quadrupole coupling, as NMR sees it, is C_Q = eQV_zz/h, where V_zz is the largest principal value in size of the electric field gradient at the nucleus, with the atoms at rest and no spin. η is that tensor's asymmetry, from 0 to 1, and near 1 the sign of C_Q means little. Q is 2.85783 for ²H, −25.58 for ¹⁷O, 772 for ¹¹⁵In, 107 for ⁷¹Ga and 122 for ⁶⁷Zn, in mb (Pyykkö, Mol. Phys. 116, 1328, 2018), the last good to 8%. The cores are frozen, so their polarisation is left out. The atoms described are any H, any hydroxyl's O, the nearest metal to any H on metal and, where electrons are trapped, the nearby metal or pair of metals whose spheres gain most s electrons in r²SCAN. Beside an H, those must also match the metals that hold the electrons in our DFT code. If that leaves no O or no metal, the most changed one is added, which is that within 4 Å whose 1s level the defect moves most, up or down. In, Ga and Zn count as bonded to O within 2.65, 2.35 and 2.5 Å, and to H within 2.45, 2.2 and 2.25, and H to O within 1.3. Against PySCF's r²SCAN with all electrons in 11 small molecules, the gradients at In, Ga and Zn were on average 10 to 12% too small with the usual potentials, and 2 to 4% with semicore ones, which free the next s and p shells. With either they were about 4% too small at O, and 3% too large at H. In four cells of amorphous InGaZnO₄, semicore potentials raised In's by 10%, Ga's by 9% and Zn's by 4%. No value here is corrected for that. In five defects' cells with the usual potentials, a cutoff of 600 eV or four k-points moved an element's in r²SCAN by under 1% on average. No larger cell was tried, and no second code has repeated a film. Against seven measured couplings of Zn, Ga and O in crystalline oxides and hydroxides, r²SCAN's median miss was 20%, which misses our bar of 15%, LAK's 20% and HSE06's 18%. r²SCAN's were 20 to 26% too small at three Ga, 43% at the one Zn, and up to 17% too large at three O. With semicore potentials, which we tried afterwards, its median miss was 18%. We found none at In or H, or in a film."], "members": [{"note": "Its form leaves a lasting rearrangement of the film. Its form is of a sort that in HSE06 is almost never as stable as charge +1, except in Ga-rich films with no In.", "r²SCAN": 0.278, "LAK": 0.279, "HSE06": 0.28}, {"note": "Its form leaves a lasting rearrangement of the film. Its form is of a sort that in HSE06 is almost never as stable as charge +1, except in Ga-rich films with no In.", "r²SCAN": 0.216, "LAK": 0.215, "HSE06": 0.216}, {"note": "Its form is shallow in r²SCAN, and may ionise in a larger cell. Its form is of a sort that in HSE06 is almost never as stable as charge +1, except in Ga-rich films with no In.", "r²SCAN": 0.211, "LAK": 0.21, "HSE06": 0.211}, {"note": "Its form is of a sort that in HSE06 is almost never as stable as charge +1, except in Ga-rich films with no In.", "r²SCAN": 0.302, "LAK": 0.302, "HSE06": 0.303}, {"note": "Its form is shallow in r²SCAN, and may ionise in a larger cell. Its form is of a sort that in HSE06 is almost never as stable as charge +1, except in Ga-rich films with no In.", "r²SCAN": 0.217, "LAK": 0.216, "HSE06": 0.216}, {"note": "Its form is shallow in r²SCAN, and may ionise in a larger cell. Its form leaves a lasting rearrangement of the film. Its form is of a sort that in HSE06 is almost never as stable as charge +1, except in Ga-rich films with no In.", "r²SCAN": 0.248, "LAK": 0.246, "HSE06": 0.249}, {"note": "Its form is shallow in r²SCAN, and may ionise in a larger cell. Its form lies over another that a wider search found at its site. Its form is of a sort that in HSE06 is almost never as stable as charge +1, except in Ga-rich films with no In.", "r²SCAN": 0.196, "LAK": 0.194, "HSE06": 0.196}, {"note": "Its form is of a sort that in HSE06 is almost never as stable as charge +1, except in Ga-rich films with no In.", "r²SCAN": 0.319, "LAK": 0.32, "HSE06": 0.321}, {"note": "Its form is shallow in r²SCAN, and may ionise in a larger cell. Its form is of a sort that in HSE06 is almost never as stable as charge +1, except in Ga-rich films with no In.", "r²SCAN": 0.285, "LAK": 0.285, "HSE06": 0.286}, {"note": "Its form is shallow in r²SCAN, and may ionise in a larger cell. Its form leaves a lasting rearrangement of the film. Its form is of a sort that in HSE06 is almost never as stable as charge +1, except in Ga-rich films with no In.", "r²SCAN": 0.291, "LAK": 0.291, "HSE06": 0.293}, {"note": "Its form is shallow in r²SCAN, and may ionise in a larger cell. Its form is of a sort that in HSE06 is almost never as stable as charge +1, except in Ga-rich films with no In.", "r²SCAN": 0.242, "LAK": 0.241, "HSE06": 0.243}, {"note": "Its form is shallow in r²SCAN, and may ionise in a larger cell. Its form lies over another that a wider search found at its site. Its form is of a sort that in HSE06 is almost never as stable as charge +1, except in Ga-rich films with no In.", "r²SCAN": 0.309, "LAK": 0.31, "HSE06": 0.311}, {"note": "Its form leaves a lasting rearrangement of the film. Its form is of a sort that in HSE06 is almost never as stable as charge +1, except in Ga-rich films with no In. Its form relaxes to another structure in HSE06.", "r²SCAN": 0.304, "LAK": 0.305, "HSE06": 0.306}, {"note": "Its form leaves a lasting rearrangement of the film. Its form lies over another that a wider search found at its site. Its form is of a sort that in HSE06 is almost never as stable as charge +1, except in Ga-rich films with no In.", "r²SCAN": 0.303, "LAK": 0.304, "HSE06": 0.305}, {"note": "Its form is of a sort that in HSE06 is almost never as stable as charge +1, except in Ga-rich films with no In.", "r²SCAN": 0.275, "LAK": 0.275, "HSE06": 0.276}, {"note": "Its form is of a sort that in HSE06 is almost never as stable as charge +1, except in Ga-rich films with no In.", "r²SCAN": 0.265, "LAK": 0.265, "HSE06": 0.266}, {"note": "Its form leaves a lasting rearrangement of the film. Its form is of a sort that in HSE06 is almost never as stable as charge +1, except in Ga-rich films with no In.", "r²SCAN": 0.293, "LAK": 0.293, "HSE06": 0.294}, {"note": "Its form is of a sort that in HSE06 is almost never as stable as charge +1, except in Ga-rich films with no In.", "r²SCAN": 0.302, "LAK": 0.303, "HSE06": 0.304}, {"note": "Its form is shallow in r²SCAN, and may ionise in a larger cell. Its form is of a sort that in HSE06 is almost never as stable as charge +1, except in Ga-rich films with no In.", "r²SCAN": 0.17, "LAK": 0.167, "HSE06": 0.17}, {"note": "Its form is of a sort that in HSE06 is almost never as stable as charge +1, except in Ga-rich films with no In.", "r²SCAN": 0.195, "LAK": 0.193, "HSE06": 0.196}, {"note": "Its form leaves a lasting rearrangement of the film. Its form is of a sort that in HSE06 is almost never as stable as charge +1, except in Ga-rich films with no In."}, {"note": "Its form is of a sort that in HSE06 is almost never as stable as charge +1, except in Ga-rich films with no In.", "r²SCAN": 0.24, "LAK": 0.239, "HSE06": 0.241}, {"note": "Its form lies over another that a wider search found at its site. Its form is of a sort that in HSE06 is almost never as stable as charge +1, except in Ga-rich films with no In.", "r²SCAN": 0.28, "LAK": 0.28, "HSE06": 0.281}, {"note": "Its form leaves a lasting rearrangement of the film. Its form lies over another that a wider search found at its site. Its form is of a sort that in HSE06 is almost never as stable as charge +1, except in Ga-rich films with no In.", "r²SCAN": 0.254, "LAK": 0.253, "HSE06": 0.256}, {"note": "Its form is shallow in r²SCAN, and may ionise in a larger cell. Its form leaves a lasting rearrangement of the film. Its form is of a sort that in HSE06 is almost never as stable as charge +1, except in Ga-rich films with no In.", "r²SCAN": 0.266, "LAK": 0.266, "HSE06": 0.268}, {"note": "Its form is of a sort that in HSE06 is almost never as stable as charge +1, except in Ga-rich films with no In.", "r²SCAN": 0.27, "LAK": 0.27, "HSE06": 0.271}, {"note": "Its form leaves a lasting rearrangement of the film. Its form lies over another that a wider search found at its site. Its form is of a sort that in HSE06 is almost never as stable as charge +1, except in Ga-rich films with no In.", "r²SCAN": 0.299, "LAK": 0.3, "HSE06": 0.301}, {"note": "Its form is shallow in r²SCAN, and may ionise in a larger cell. Its form is of a sort that in HSE06 is almost never as stable as charge +1, except in Ga-rich films with no In.", "r²SCAN": 0.184, "LAK": 0.182, "HSE06": 0.184}, {"note": "Its form is shallow in r²SCAN, and may ionise in a larger cell. Its form is of a sort that in HSE06 is almost never as stable as charge +1, except in Ga-rich films with no In.", "r²SCAN": 0.171, "LAK": 0.167, "HSE06": 0.171}, {"note": "Its form leaves a lasting rearrangement of the film. Its form is of a sort that in HSE06 is almost never as stable as charge +1, except in Ga-rich films with no In.", "r²SCAN": 0.292, "LAK": 0.292, "HSE06": 0.293}, {"note": "Its form is shallow in r²SCAN, and may ionise in a larger cell. Its form leaves a lasting rearrangement of the film. Its form is of a sort that in HSE06 is almost never as stable as charge +1, except in Ga-rich films with no In.", "r²SCAN": 0.161, "LAK": 0.158, "HSE06": 0.161}, {"note": "Its form is of a sort that in HSE06 is almost never as stable as charge +1, except in Ga-rich films with no In.", "r²SCAN": 0.257, "LAK": 0.257, "HSE06": 0.258}, {"note": "Its form leaves a lasting rearrangement of the film. Its form is of a sort that in HSE06 is almost never as stable as charge +1, except in Ga-rich films with no In.", "r²SCAN": 0.317, "LAK": 0.319, "HSE06": 0.319}, {"note": "Its form leaves a lasting rearrangement of the film. Its form is of a sort that in HSE06 is almost never as stable as charge +1, except in Ga-rich films with no In.", "r²SCAN": 0.303, "LAK": 0.304, "HSE06": 0.306}]}, {"quantity": "the size of ²H's C_Q at an H on metal at charge −1, in MHz", "methods_and_checks": ["Plane-wave PAW DFT in VASP 6.6.1, with the potentials In_d, Ga_d_GW, Zn, O and H, at 450 eV, in a periodic amorphous cell of about 72 metal atoms, made self-consistent at the one k-point (¼, ¼, ¼). Each run begins with a rough one in PBEsol, which in a charged cell gives a BRMIX warning, as it starts from neutral atoms. Every run is a single point at a structure that r²SCAN relaxed in our DFT code, in a cell that a learned potential had quenched. A defect's structure is a minimum from a search about one site. It needn't be the lowest there, nor its charge the stable one. The cell has one defect for about 100 O, and a uniform background cancels any charge. Its O are matched to the perfect film's by the least movement, which also names any vacant site, and a distance from the defect is from the nearest of that site and its H. r²SCAN and LAK are meta-GGAs, and HSE06 is a screened hybrid. A quadrupole coupling, as NMR sees it, is C_Q = eQV_zz/h, where V_zz is the largest principal value in size of the electric field gradient at the nucleus, with the atoms at rest and no spin. η is that tensor's asymmetry, from 0 to 1, and near 1 the sign of C_Q means little. Q is 2.85783 for ²H, −25.58 for ¹⁷O, 772 for ¹¹⁵In, 107 for ⁷¹Ga and 122 for ⁶⁷Zn, in mb (Pyykkö, Mol. Phys. 116, 1328, 2018), the last good to 8%. The cores are frozen, so their polarisation is left out. The atoms described are any H, any hydroxyl's O, the nearest metal to any H on metal and, where electrons are trapped, the nearby metal or pair of metals whose spheres gain most s electrons in r²SCAN. Beside an H, those must also match the metals that hold the electrons in our DFT code. If that leaves no O or no metal, the most changed one is added, which is that within 4 Å whose 1s level the defect moves most, up or down. In, Ga and Zn count as bonded to O within 2.65, 2.35 and 2.5 Å, and to H within 2.45, 2.2 and 2.25, and H to O within 1.3. Against PySCF's r²SCAN with all electrons in 11 small molecules, the gradients at In, Ga and Zn were on average 10 to 12% too small with the usual potentials, and 2 to 4% with semicore ones, which free the next s and p shells. With either they were about 4% too small at O, and 3% too large at H. In four cells of amorphous InGaZnO₄, semicore potentials raised In's by 10%, Ga's by 9% and Zn's by 4%. No value here is corrected for that. In five defects' cells with the usual potentials, a cutoff of 600 eV or four k-points moved an element's in r²SCAN by under 1% on average. No larger cell was tried, and no second code has repeated a film. Against seven measured couplings of Zn, Ga and O in crystalline oxides and hydroxides, r²SCAN's median miss was 20%, which misses our bar of 15%, LAK's 20% and HSE06's 18%. r²SCAN's were 20 to 26% too small at three Ga, 43% at the one Zn, and up to 17% too large at three O. With semicore potentials, which we tried afterwards, its median miss was 18%. We found none at In or H, or in a film."], "members": [{"note": "Its form is of a sort that usually isn't the lowest at this charge.", "r²SCAN": 0.05, "LAK": 0.051, "HSE06": 0.051}, {"note": "Its form is of a sort that usually isn't the lowest at this charge.", "r²SCAN": 0.059, "LAK": 0.062, "HSE06": 0.06}, {"note": "Its form is of a sort that usually isn't the lowest at this charge.", "r²SCAN": 0.06, "LAK": 0.063, "HSE06": 0.061}, {"note": "Its form is of a sort that usually isn't the lowest at this charge.", "r²SCAN": 0.069, "LAK": 0.072, "HSE06": 0.069}, {"note": "Its form leaves a lasting rearrangement of the film. Its form is of a sort that usually isn't the lowest at this charge.", "r²SCAN": 0.055, "LAK": 0.057, "HSE06": 0.057}, {"note": "Its form leaves a lasting rearrangement of the film. Its form is of a sort that usually isn't the lowest at this charge.", "r²SCAN": 0.058, "LAK": 0.061, "HSE06": 0.06}, {"note": "Its form is of a sort that usually isn't the lowest at this charge.", "r²SCAN": 0.082, "LAK": 0.086, "HSE06": 0.082}, {"note": "Its form is of a sort that usually isn't the lowest at this charge.", "r²SCAN": 0.078, "LAK": 0.082, "HSE06": 0.079}, {"note": "Its form is of a sort that usually isn't the lowest at this charge.", "r²SCAN": 0.061, "LAK": 0.063, "HSE06": 0.063}, {"note": "Its form leaves a lasting rearrangement of the film. Its form is of a sort that usually isn't the lowest at this charge.", "r²SCAN": 0.045, "LAK": 0.046, "HSE06": 0.047}, {"note": "Its form is of a sort that usually isn't the lowest at this charge.", "r²SCAN": 0.066, "LAK": 0.069, "HSE06": 0.066}, {"note": "Its form leaves a lasting rearrangement of the film. Its form is of a sort that usually isn't the lowest at this charge.", "r²SCAN": 0.059, "LAK": 0.061, "HSE06": 0.06}, {"note": "Its form is of a sort that usually isn't the lowest at this charge.", "r²SCAN": 0.053, "LAK": 0.055, "HSE06": 0.053}, {"note": "Its form leaves a lasting rearrangement of the film. Its form lies over another that a wider search found at its site. Its form is of a sort that usually isn't the lowest at this charge."}, {"note": "Its form is of a sort that usually isn't the lowest at this charge.", "r²SCAN": 0.065, "LAK": 0.068, "HSE06": 0.066}, {"note": "Its form is of a sort that usually isn't the lowest at this charge.", "r²SCAN": 0.056, "LAK": 0.059, "HSE06": 0.057}, {"note": "Its form is of a sort that usually isn't the lowest at this charge.", "r²SCAN": 0.045, "LAK": 0.046, "HSE06": 0.046}, {"note": "Its form is of a sort that usually isn't the lowest at this charge.", "r²SCAN": 0.077, "LAK": 0.081, "HSE06": 0.077}, {"note": "Its form is of a sort that usually isn't the lowest at this charge. Its form relaxes to another structure in HSE06.", "r²SCAN": 0.036, "LAK": 0.038, "HSE06": 0.037}, {"note": "Its form is of a sort that usually isn't the lowest at this charge.", "r²SCAN": 0.046, "LAK": 0.048, "HSE06": 0.047}, {"note": "Its form leaves a lasting rearrangement of the film. Its form is of a sort that usually isn't the lowest at this charge. Its form relaxes to another structure in HSE06.", "r²SCAN": 0.079, "LAK": 0.083, "HSE06": 0.08}, {"note": "Its form is of a sort that usually isn't the lowest at this charge.", "r²SCAN": 0.077, "LAK": 0.081, "HSE06": 0.078}, {"note": "Its form is of a sort that usually isn't the lowest at this charge.", "r²SCAN": 0.07, "LAK": 0.072, "HSE06": 0.07}, {"note": "Its form leaves a lasting rearrangement of the film. Its form is of a sort that usually isn't the lowest at this charge.", "r²SCAN": 0.075, "LAK": 0.079}, {"note": "Its form leaves a lasting rearrangement of the film. Its form is of a sort that usually isn't the lowest at this charge.", "r²SCAN": 0.033, "LAK": 0.034, "HSE06": 0.035}, {"note": "Its form is of a sort that usually isn't the lowest at this charge.", "r²SCAN": 0.047, "LAK": 0.049, "HSE06": 0.048}, {"note": "Its form is of a sort that usually isn't the lowest at this charge.", "r²SCAN": 0.054, "LAK": 0.057, "HSE06": 0.055}, {"note": "Its form is of a sort that usually isn't the lowest at this charge.", "r²SCAN": 0.061, "LAK": 0.063, "HSE06": 0.064}, {"note": "Its form leaves a lasting rearrangement of the film. Its form is of a sort that usually isn't the lowest at this charge.", "r²SCAN": 0.069, "LAK": 0.072, "HSE06": 0.07}, {"note": "Its form is of a sort that usually isn't the lowest at this charge.", "r²SCAN": 0.046, "LAK": 0.047, "HSE06": 0.048}, {"note": "Its form is of a sort that usually isn't the lowest at this charge.", "r²SCAN": 0.06, "LAK": 0.062, "HSE06": 0.063}, {"note": "Its form is of a sort that usually isn't the lowest at this charge.", "r²SCAN": 0.092, "LAK": 0.096, "HSE06": 0.093}]}, {"quantity": "the size of ²H's C_Q at a hydroxyl's H at charge +1, in MHz", "methods_and_checks": ["Plane-wave PAW DFT in VASP 6.6.1, with the potentials In_d, Ga_d_GW, Zn, O and H, at 450 eV, in a periodic amorphous cell of about 72 metal atoms, made self-consistent at the one k-point (¼, ¼, ¼). Each run begins with a rough one in PBEsol, which in a charged cell gives a BRMIX warning, as it starts from neutral atoms. Every run is a single point at a structure that r²SCAN relaxed in our DFT code, in a cell that a learned potential had quenched. A defect's structure is a minimum from a search about one site. It needn't be the lowest there, nor its charge the stable one. The cell has one defect for about 100 O, and a uniform background cancels any charge. Its O are matched to the perfect film's by the least movement, which also names any vacant site, and a distance from the defect is from the nearest of that site and its H. r²SCAN and LAK are meta-GGAs, and HSE06 is a screened hybrid. A quadrupole coupling, as NMR sees it, is C_Q = eQV_zz/h, where V_zz is the largest principal value in size of the electric field gradient at the nucleus, with the atoms at rest and no spin. η is that tensor's asymmetry, from 0 to 1, and near 1 the sign of C_Q means little. Q is 2.85783 for ²H, −25.58 for ¹⁷O, 772 for ¹¹⁵In, 107 for ⁷¹Ga and 122 for ⁶⁷Zn, in mb (Pyykkö, Mol. Phys. 116, 1328, 2018), the last good to 8%. The cores are frozen, so their polarisation is left out. The atoms described are any H, any hydroxyl's O, the nearest metal to any H on metal and, where electrons are trapped, the nearby metal or pair of metals whose spheres gain most s electrons in r²SCAN. Beside an H, those must also match the metals that hold the electrons in our DFT code. If that leaves no O or no metal, the most changed one is added, which is that within 4 Å whose 1s level the defect moves most, up or down. In, Ga and Zn count as bonded to O within 2.65, 2.35 and 2.5 Å, and to H within 2.45, 2.2 and 2.25, and H to O within 1.3. Against PySCF's r²SCAN with all electrons in 11 small molecules, the gradients at In, Ga and Zn were on average 10 to 12% too small with the usual potentials, and 2 to 4% with semicore ones, which free the next s and p shells. With either they were about 4% too small at O, and 3% too large at H. In four cells of amorphous InGaZnO₄, semicore potentials raised In's by 10%, Ga's by 9% and Zn's by 4%. No value here is corrected for that. In five defects' cells with the usual potentials, a cutoff of 600 eV or four k-points moved an element's in r²SCAN by under 1% on average. No larger cell was tried, and no second code has repeated a film. Against seven measured couplings of Zn, Ga and O in crystalline oxides and hydroxides, r²SCAN's median miss was 20%, which misses our bar of 15%, LAK's 20% and HSE06's 18%. r²SCAN's were 20 to 26% too small at three Ga, 43% at the one Zn, and up to 17% too large at three O. With semicore potentials, which we tried afterwards, its median miss was 18%. We found none at In or H, or in a film."], "members": [{"r²SCAN": 0.255, "LAK": 0.254, "HSE06": 0.257}, {"note": "Its form leaves a lasting rearrangement of the film. Its form lies over another that a wider search found at its site.", "r²SCAN": 0.308, "LAK": 0.309, "HSE06": 0.309}, {"r²SCAN": 0.255, "LAK": 0.255, "HSE06": 0.257}, {"r²SCAN": 0.27, "LAK": 0.269, "HSE06": 0.271}, {"r²SCAN": 0.271, "LAK": 0.271, "HSE06": 0.273}, {"r²SCAN": 0.249, "LAK": 0.248, "HSE06": 0.25}, {"note": "Its form leaves a lasting rearrangement of the film.", "r²SCAN": 0.127, "LAK": 0.122, "HSE06": 0.126}, {"r²SCAN": 0.271, "LAK": 0.27, "HSE06": 0.272}, {"note": "Its form leaves a lasting rearrangement of the film.", "r²SCAN": 0.25, "LAK": 0.249, "HSE06": 0.252}, {"note": "Its form leaves a lasting rearrangement of the film.", "r²SCAN": 0.283, "LAK": 0.283, "HSE06": 0.285}, {"r²SCAN": 0.312, "LAK": 0.313, "HSE06": 0.313}, {"r²SCAN": 0.292, "LAK": 0.293, "HSE06": 0.294}, {"note": "Its form leaves a lasting rearrangement of the film.", "r²SCAN": 0.116, "LAK": 0.111, "HSE06": 0.114}, {"r²SCAN": 0.277, "LAK": 0.277, "HSE06": 0.278}, {"r²SCAN": 0.306, "LAK": 0.307, "HSE06": 0.308}, {"note": "Its form lies over another that a wider search found at its site.", "r²SCAN": 0.298, "LAK": 0.298, "HSE06": 0.299}, {"r²SCAN": 0.215, "LAK": 0.213, "HSE06": 0.216}, {"note": "Its form leaves a lasting rearrangement of the film.", "r²SCAN": 0.263, "LAK": 0.262, "HSE06": 0.264}, {"r²SCAN": 0.225, "HSE06": 0.226}, {"note": "Its form relaxes to another structure in HSE06.", "r²SCAN": 0.193, "LAK": 0.192, "HSE06": 0.192}, {"r²SCAN": 0.308, "LAK": 0.309, "HSE06": 0.309}, {"note": "Its form leaves a lasting rearrangement of the film.", "r²SCAN": 0.258, "LAK": 0.258, "HSE06": 0.259}, {"note": "Its form lies over another that a wider search found at its site.", "r²SCAN": 0.26, "LAK": 0.26, "HSE06": 0.262}, {"note": "Its form leaves a lasting rearrangement of the film.", "r²SCAN": 0.212, "LAK": 0.21, "HSE06": 0.212}, {"r²SCAN": 0.204, "LAK": 0.202, "HSE06": 0.204}, {"note": "Its form leaves a lasting rearrangement of the film.", "r²SCAN": 0.295, "LAK": 0.295, "HSE06": 0.296}, {"r²SCAN": 0.307, "LAK": 0.308, "HSE06": 0.308}, {"note": "Its form lies over another that a wider search found at its site.", "r²SCAN": 0.249, "LAK": 0.249, "HSE06": 0.25}, {"note": "Its form leaves a lasting rearrangement of the film.", "r²SCAN": 0.282, "LAK": 0.282, "HSE06": 0.284}, {"r²SCAN": 0.192, "LAK": 0.189, "HSE06": 0.192}, {"r²SCAN": 0.283, "LAK": 0.283, "HSE06": 0.285}, {"note": "Its form leaves a lasting rearrangement of the film.", "r²SCAN": 0.279, "LAK": 0.28, "HSE06": 0.281}, {"note": "Its form leaves a lasting rearrangement of the film.", "r²SCAN": 0.236, "LAK": 0.234, "HSE06": 0.237}]}, {"quantity": "the size of ¹¹⁵In's C_Q at a metal with a share of the trapped electrons at charge −1 (with two electrons trapped on metals), in MHz", "methods_and_checks": ["Plane-wave PAW DFT in VASP 6.6.1, with the potentials In_d, Ga_d_GW, Zn, O and H, at 450 eV, in a periodic amorphous cell of about 72 metal atoms, made self-consistent at the one k-point (¼, ¼, ¼). Each run begins with a rough one in PBEsol, which in a charged cell gives a BRMIX warning, as it starts from neutral atoms. Every run is a single point at a structure that r²SCAN relaxed in our DFT code, in a cell that a learned potential had quenched. A defect's structure is a minimum from a search about one site. It needn't be the lowest there, nor its charge the stable one. The cell has one defect for about 100 O, and a uniform background cancels any charge. Its O are matched to the perfect film's by the least movement, which also names any vacant site, and a distance from the defect is from the nearest of that site and its H. r²SCAN and LAK are meta-GGAs, and HSE06 is a screened hybrid. A quadrupole coupling, as NMR sees it, is C_Q = eQV_zz/h, where V_zz is the largest principal value in size of the electric field gradient at the nucleus, with the atoms at rest and no spin. η is that tensor's asymmetry, from 0 to 1, and near 1 the sign of C_Q means little. Q is 2.85783 for ²H, −25.58 for ¹⁷O, 772 for ¹¹⁵In, 107 for ⁷¹Ga and 122 for ⁶⁷Zn, in mb (Pyykkö, Mol. Phys. 116, 1328, 2018), the last good to 8%. The cores are frozen, so their polarisation is left out. The atoms described are any H, any hydroxyl's O, the nearest metal to any H on metal and, where electrons are trapped, the nearby metal or pair of metals whose spheres gain most s electrons in r²SCAN. Beside an H, those must also match the metals that hold the electrons in our DFT code. If that leaves no O or no metal, the most changed one is added, which is that within 4 Å whose 1s level the defect moves most, up or down. In, Ga and Zn count as bonded to O within 2.65, 2.35 and 2.5 Å, and to H within 2.45, 2.2 and 2.25, and H to O within 1.3. Against PySCF's r²SCAN with all electrons in 11 small molecules, the gradients at In, Ga and Zn were on average 10 to 12% too small with the usual potentials, and 2 to 4% with semicore ones, which free the next s and p shells. With either they were about 4% too small at O, and 3% too large at H. In four cells of amorphous InGaZnO₄, semicore potentials raised In's by 10%, Ga's by 9% and Zn's by 4%. No value here is corrected for that. In five defects' cells with the usual potentials, a cutoff of 600 eV or four k-points moved an element's in r²SCAN by under 1% on average. No larger cell was tried, and no second code has repeated a film. Against seven measured couplings of Zn, Ga and O in crystalline oxides and hydroxides, r²SCAN's median miss was 20%, which misses our bar of 15%, LAK's 20% and HSE06's 18%. r²SCAN's were 20 to 26% too small at three Ga, 43% at the one Zn, and up to 17% too large at three O. With semicore potentials, which we tried afterwards, its median miss was 18%. We found none at In or H, or in a film."], "members": [{"member": "cell 1, site 100, In 16 (2 O)", "note": "Its form leaves a lasting rearrangement of the film. Its form is of a sort that in HSE06 is almost never as stable as charge +1, except in Ga-rich films with no In.", "r²SCAN": 325.0, "LAK": 317.0, "HSE06": 329.0}, {"member": "cell 1, site 143, In 22 (2 O)", "note": "Its form leaves a lasting rearrangement of the film. Its form is of a sort that in HSE06 is almost never as stable as charge +1, except in Ga-rich films with no In.", "r²SCAN": 324.0, "LAK": 316.0, "HSE06": 332.0}, {"member": "cell 1, site 149, In 6 (2 O)", "note": "Its form is shallow in r²SCAN, and may ionise in a larger cell. Its form is of a sort that in HSE06 is almost never as stable as charge +1, except in Ga-rich films with no In.", "r²SCAN": 438.0, "LAK": 425.0, "HSE06": 448.0}, {"member": "cell 1, site 164, In 23 (3 O)", "note": "Its form is of a sort that in HSE06 is almost never as stable as charge +1, except in Ga-rich films with no In.", "r²SCAN": 357.0, "LAK": 358.0, "HSE06": 375.0}, {"member": "cell 2, site 107, In 7 (3 O)", "note": "Its form is shallow in r²SCAN, and may ionise in a larger cell. Its form is of a sort that in HSE06 is almost never as stable as charge +1, except in Ga-rich films with no In.", "r²SCAN": 161.0, "LAK": 154.0, "HSE06": 171.0}, {"member": "cell 2, site 110, In 6 (4 O)", "note": "Its form is shallow in r²SCAN, and may ionise in a larger cell. Its form leaves a lasting rearrangement of the film. Its form is of a sort that in HSE06 is almost never as stable as charge +1, except in Ga-rich films with no In.", "r²SCAN": 242.0, "LAK": 249.0, "HSE06": 264.0}, {"member": "cell 2, site 135, In 6 (3 O)", "note": "Its form is of a sort that in HSE06 is almost never as stable as charge +1, except in Ga-rich films with no In.", "r²SCAN": 237.0, "LAK": 239.0, "HSE06": 260.0}, {"member": "cell 3, site 119, In 15 (4 O)", "note": "Its form is shallow in r²SCAN, and may ionise in a larger cell. Its form is of a sort that in HSE06 is almost never as stable as charge +1, except in Ga-rich films with no In.", "r²SCAN": 323.0, "LAK": 335.0, "HSE06": 351.0}, {"member": "cell 3, site 133, In 1 (4 O)", "note": "Its form is shallow in r²SCAN, and may ionise in a larger cell. Its form leaves a lasting rearrangement of the film. Its form is of a sort that in HSE06 is almost never as stable as charge +1, except in Ga-rich films with no In.", "r²SCAN": 352.0, "LAK": 349.0, "HSE06": 372.0}, {"member": "cell 3, site 133, In 12 (5 O)", "note": "Its form is shallow in r²SCAN, and may ionise in a larger cell. Its form leaves a lasting rearrangement of the film. Its form is of a sort that in HSE06 is almost never as stable as charge +1, except in Ga-rich films with no In.", "r²SCAN": 216.0, "LAK": 221.0, "HSE06": 230.0}, {"member": "cell 3, site 135, In 0 (2 O)", "note": "Its form is shallow in r²SCAN, and may ionise in a larger cell. Its form is of a sort that in HSE06 is almost never as stable as charge +1, except in Ga-rich films with no In.", "r²SCAN": 437.0, "HSE06": 453.0}, {"member": "cell 3, site 92, In 23 (5 O)", "note": "Its form is shallow in r²SCAN, and may ionise in a larger cell. Its form lies over another that a wider search found at its site. Its form is of a sort that in HSE06 is almost never as stable as charge +1, except in Ga-rich films with no In.", "r²SCAN": 341.0, "LAK": 350.0, "HSE06": 365.0}, {"member": "cell 4, site 149, In 14 (3 O)", "note": "Its form leaves a lasting rearrangement of the film. Its form lies over another that a wider search found at its site. Its form is of a sort that in HSE06 is almost never as stable as charge +1, except in Ga-rich films with no In.", "r²SCAN": 403.0, "LAK": 404.0, "HSE06": 426.0}, {"member": "cell 4, site 149, from a search of the whole cell, In 14 (3 O)", "note": "Its form is of a sort that in HSE06 is almost never as stable as charge +1, except in Ga-rich films with no In.", "r²SCAN": 200.0, "LAK": 211.0, "HSE06": 216.0}, {"note": "Its form is of a sort that in HSE06 is almost never as stable as charge +1, except in Ga-rich films with no In.", "r²SCAN": 286.0, "LAK": 292.0, "HSE06": 308.0}, {"member": "cell 4, site 97, In 13 (3 O)", "note": "Its form is of a sort that in HSE06 is almost never as stable as charge +1, except in Ga-rich films with no In.", "r²SCAN": 485.0, "LAK": 487.0, "HSE06": 518.0}, {"member": "cell 4, site 97, In 18 (3 O)", "note": "Its form is of a sort that in HSE06 is almost never as stable as charge +1, except in Ga-rich films with no In.", "r²SCAN": 330.0, "LAK": 335.0, "HSE06": 349.0}, {"member": "cell 5, site 103, In 20 (5 O)", "note": "Its form is shallow in r²SCAN, and may ionise in a larger cell. Its form is of a sort that in HSE06 is almost never as stable as charge +1, except in Ga-rich films with no In.", "r²SCAN": 145.0, "LAK": 159.0}, {"member": "cell 5, site 116, In 4 (3 O)", "note": "Its form is of a sort that in HSE06 is almost never as stable as charge +1, except in Ga-rich films with no In.", "r²SCAN": 348.0, "LAK": 342.0, "HSE06": 366.0}, {"note": "Its form leaves a lasting rearrangement of the film. Its form is of a sort that in HSE06 is almost never as stable as charge +1, except in Ga-rich films with no In."}, {"member": "cell 5, site 161, In 19 (2 O)", "note": "Its form is of a sort that in HSE06 is almost never as stable as charge +1, except in Ga-rich films with no In.", "r²SCAN": 304.0, "LAK": 291.0, "HSE06": 302.0}, {"member": "cell 6, site 102, In 15 (3 O)", "note": "Its form lies over another that a wider search found at its site. Its form is of a sort that in HSE06 is almost never as stable as charge +1, except in Ga-rich films with no In.", "r²SCAN": 294.0, "LAK": 297.0, "HSE06": 314.0}, {"member": "cell 6, site 152, In 5 (3 O)", "note": "Its form leaves a lasting rearrangement of the film. Its form lies over another that a wider search found at its site. Its form is of a sort that in HSE06 is almost never as stable as charge +1, except in Ga-rich films with no In.", "r²SCAN": 245.0, "LAK": 253.0, "HSE06": 263.0}, {"member": "cell 6, site 164, In 13 (4 O)", "note": "Its form is shallow in r²SCAN, and may ionise in a larger cell. Its form leaves a lasting rearrangement of the film. Its form is of a sort that in HSE06 is almost never as stable as charge +1, except in Ga-rich films with no In.", "r²SCAN": 187.0, "LAK": 197.0, "HSE06": 211.0}, {"member": "cell 6, site 84, In 8 (3 O)", "note": "Its form is of a sort that in HSE06 is almost never as stable as charge +1, except in Ga-rich films with no In.", "r²SCAN": 426.0, "HSE06": 444.0}, {"member": "cell 7, site 130, In 10 (3 O)", "note": "Its form is shallow in r²SCAN, and may ionise in a larger cell. Its form is of a sort that in HSE06 is almost never as stable as charge +1, except in Ga-rich films with no In.", "r²SCAN": 188.0, "LAK": 184.0, "HSE06": 195.0}, {"member": "cell 7, site 148, In 23 (3 O)", "note": "Its form is shallow in r²SCAN, and may ionise in a larger cell. Its form is of a sort that in HSE06 is almost never as stable as charge +1, except in Ga-rich films with no In.", "r²SCAN": 329.0, "LAK": 325.0, "HSE06": 339.0}, {"member": "cell 7, site 149, In 19 (4 O)", "note": "Its form leaves a lasting rearrangement of the film. Its form is of a sort that in HSE06 is almost never as stable as charge +1, except in Ga-rich films with no In.", "r²SCAN": 262.0, "LAK": 265.0, "HSE06": 278.0}, {"member": "cell 7, site 149, In 21 (4 O)", "note": "Its form leaves a lasting rearrangement of the film. Its form is of a sort that in HSE06 is almost never as stable as charge +1, except in Ga-rich films with no In.", "r²SCAN": 302.0, "LAK": 307.0, "HSE06": 321.0}, {"member": "cell 8, site 114, In 4 (3 O)", "note": "Its form is shallow in r²SCAN, and may ionise in a larger cell. Its form leaves a lasting rearrangement of the film. Its form is of a sort that in HSE06 is almost never as stable as charge +1, except in Ga-rich films with no In.", "r²SCAN": 281.0, "LAK": 273.0, "HSE06": 303.0}, {"member": "cell 8, site 141, In 2 (3 O)", "note": "Its form is of a sort that in HSE06 is almost never as stable as charge +1, except in Ga-rich films with no In.", "r²SCAN": 376.0, "LAK": 372.0, "HSE06": 392.0}, {"member": "cell 8, site 152, In 10 (3 O)", "note": "Its form leaves a lasting rearrangement of the film. Its form is of a sort that in HSE06 is almost never as stable as charge +1, except in Ga-rich films with no In.", "r²SCAN": 325.0, "LAK": 332.0, "HSE06": 350.0}, {"member": "cell 8, site 99, In 23 (3 O)", "note": "Its form leaves a lasting rearrangement of the film. Its form is of a sort that in HSE06 is almost never as stable as charge +1, except in Ga-rich films with no In.", "r²SCAN": 422.0, "LAK": 425.0, "HSE06": 447.0}]}, {"quantity": "the size of ¹⁷O's C_Q at a hydroxyl's O at charge −1 (with two electrons trapped on metals), in MHz", "methods_and_checks": ["Plane-wave PAW DFT in VASP 6.6.1, with the potentials In_d, Ga_d_GW, Zn, O and H, at 450 eV, in a periodic amorphous cell of about 72 metal atoms, made self-consistent at the one k-point (¼, ¼, ¼). Each run begins with a rough one in PBEsol, which in a charged cell gives a BRMIX warning, as it starts from neutral atoms. Every run is a single point at a structure that r²SCAN relaxed in our DFT code, in a cell that a learned potential had quenched. A defect's structure is a minimum from a search about one site. It needn't be the lowest there, nor its charge the stable one. The cell has one defect for about 100 O, and a uniform background cancels any charge. Its O are matched to the perfect film's by the least movement, which also names any vacant site, and a distance from the defect is from the nearest of that site and its H. r²SCAN and LAK are meta-GGAs, and HSE06 is a screened hybrid. A quadrupole coupling, as NMR sees it, is C_Q = eQV_zz/h, where V_zz is the largest principal value in size of the electric field gradient at the nucleus, with the atoms at rest and no spin. η is that tensor's asymmetry, from 0 to 1, and near 1 the sign of C_Q means little. Q is 2.85783 for ²H, −25.58 for ¹⁷O, 772 for ¹¹⁵In, 107 for ⁷¹Ga and 122 for ⁶⁷Zn, in mb (Pyykkö, Mol. Phys. 116, 1328, 2018), the last good to 8%. The cores are frozen, so their polarisation is left out. The atoms described are any H, any hydroxyl's O, the nearest metal to any H on metal and, where electrons are trapped, the nearby metal or pair of metals whose spheres gain most s electrons in r²SCAN. Beside an H, those must also match the metals that hold the electrons in our DFT code. If that leaves no O or no metal, the most changed one is added, which is that within 4 Å whose 1s level the defect moves most, up or down. In, Ga and Zn count as bonded to O within 2.65, 2.35 and 2.5 Å, and to H within 2.45, 2.2 and 2.25, and H to O within 1.3. Against PySCF's r²SCAN with all electrons in 11 small molecules, the gradients at In, Ga and Zn were on average 10 to 12% too small with the usual potentials, and 2 to 4% with semicore ones, which free the next s and p shells. With either they were about 4% too small at O, and 3% too large at H. In four cells of amorphous InGaZnO₄, semicore potentials raised In's by 10%, Ga's by 9% and Zn's by 4%. No value here is corrected for that. In five defects' cells with the usual potentials, a cutoff of 600 eV or four k-points moved an element's in r²SCAN by under 1% on average. No larger cell was tried, and no second code has repeated a film. Against seven measured couplings of Zn, Ga and O in crystalline oxides and hydroxides, r²SCAN's median miss was 20%, which misses our bar of 15%, LAK's 20% and HSE06's 18%. r²SCAN's were 20 to 26% too small at three Ga, 43% at the one Zn, and up to 17% too large at three O. With semicore potentials, which we tried afterwards, its median miss was 18%. We found none at In or H, or in a film."], "members": [{"member": "cell 1, site 100, O 138 (InGaZn)", "note": "Its form leaves a lasting rearrangement of the film. Its form is of a sort that in HSE06 is almost never as stable as charge +1, except in Ga-rich films with no In.", "r²SCAN": 6.52, "LAK": 6.74, "HSE06": 6.57}, {"member": "cell 1, site 143, O 82 (InGa)", "note": "Its form leaves a lasting rearrangement of the film. Its form is of a sort that in HSE06 is almost never as stable as charge +1, except in Ga-rich films with no In.", "r²SCAN": 6.45, "LAK": 6.28, "HSE06": 6.58}, {"member": "cell 1, site 149, O 74 (InZn)", "note": "Its form is shallow in r²SCAN, and may ionise in a larger cell. Its form is of a sort that in HSE06 is almost never as stable as charge +1, except in Ga-rich films with no In.", "r²SCAN": 6.42, "LAK": 6.06, "HSE06": 6.59}, {"member": "cell 1, site 164, O 86 (Zn2)", "note": "Its form is of a sort that in HSE06 is almost never as stable as charge +1, except in Ga-rich films with no In.", "r²SCAN": 6.89, "LAK": 7.13, "HSE06": 6.97}, {"member": "cell 2, site 107, O 113 (InZn)", "note": "Its form is shallow in r²SCAN, and may ionise in a larger cell. Its form is of a sort that in HSE06 is almost never as stable as charge +1, except in Ga-rich films with no In.", "r²SCAN": 5.34, "LAK": 5.17, "HSE06": 5.47}, {"member": "cell 2, site 110, O 157 (InZn)", "note": "Its form is shallow in r²SCAN, and may ionise in a larger cell. Its form leaves a lasting rearrangement of the film. Its form is of a sort that in HSE06 is almost never as stable as charge +1, except in Ga-rich films with no In.", "r²SCAN": 5.27, "LAK": 5.63, "HSE06": 5.35}, {"member": "cell 2, site 127, O 134 (Zn3)", "note": "Its form is shallow in r²SCAN, and may ionise in a larger cell. Its form lies over another that a wider search found at its site. Its form is of a sort that in HSE06 is almost never as stable as charge +1, except in Ga-rich films with no In.", "r²SCAN": 4.59, "LAK": 4.98, "HSE06": 4.6}, {"member": "cell 2, site 135, O 130 (InGa)", "note": "Its form is of a sort that in HSE06 is almost never as stable as charge +1, except in Ga-rich films with no In.", "r²SCAN": 7.8, "LAK": 7.91, "HSE06": 7.87}, {"member": "cell 3, site 119, O 119 (InZn2)", "note": "Its form is shallow in r²SCAN, and may ionise in a larger cell. Its form is of a sort that in HSE06 is almost never as stable as charge +1, except in Ga-rich films with no In.", "r²SCAN": 6.33, "LAK": 6.64, "HSE06": 6.26}, {"member": "cell 3, site 133, O 87 (In2Zn)", "note": "Its form is shallow in r²SCAN, and may ionise in a larger cell. Its form leaves a lasting rearrangement of the film. Its form is of a sort that in HSE06 is almost never as stable as charge +1, except in Ga-rich films with no In.", "r²SCAN": 6.36, "LAK": 6.62, "HSE06": 6.39}, {"member": "cell 3, site 135, O 103 (InZn)", "note": "Its form is shallow in r²SCAN, and may ionise in a larger cell. Its form is of a sort that in HSE06 is almost never as stable as charge +1, except in Ga-rich films with no In.", "r²SCAN": 5.47, "LAK": 5.75, "HSE06": 5.53}, {"member": "cell 3, site 92, O 158 (InZn)", "note": "Its form is shallow in r²SCAN, and may ionise in a larger cell. Its form lies over another that a wider search found at its site. Its form is of a sort that in HSE06 is almost never as stable as charge +1, except in Ga-rich films with no In.", "r²SCAN": 7.06, "LAK": 7.19, "HSE06": 7.19}, {"member": "cell 3, site 92, from a search of the whole cell, O 117 (InZn2)", "note": "Its form leaves a lasting rearrangement of the film. Its form is of a sort that in HSE06 is almost never as stable as charge +1, except in Ga-rich films with no In. Its form relaxes to another structure in HSE06.", "r²SCAN": 6.48, "LAK": 6.61, "HSE06": 6.53}, {"member": "cell 4, site 149, O 143 (InGaZn)", "note": "Its form leaves a lasting rearrangement of the film. Its form lies over another that a wider search found at its site. Its form is of a sort that in HSE06 is almost never as stable as charge +1, except in Ga-rich films with no In.", "r²SCAN": 6.74, "LAK": 7.09, "HSE06": 6.71}, {"member": "cell 4, site 149, from a search of the whole cell, O 73 (InZn)", "note": "Its form is of a sort that in HSE06 is almost never as stable as charge +1, except in Ga-rich films with no In.", "r²SCAN": 6.82, "LAK": 6.85, "HSE06": 6.87}, {"note": "Its form is of a sort that in HSE06 is almost never as stable as charge +1, except in Ga-rich films with no In.", "r²SCAN": 5.18, "LAK": 5.37, "HSE06": 5.3}, {"member": "cell 4, site 78, O 78 (InGaZn)", "note": "Its form leaves a lasting rearrangement of the film. Its form is of a sort that in HSE06 is almost never as stable as charge +1, except in Ga-rich films with no In.", "r²SCAN": 7.07, "LAK": 7.39, "HSE06": 7.01}, {"member": "cell 4, site 97, O 97 (InZn2)", "note": "Its form is of a sort that in HSE06 is almost never as stable as charge +1, except in Ga-rich films with no In.", "r²SCAN": 6.62, "LAK": 6.88, "HSE06": 6.64}, {"member": "cell 5, site 103, O 164 (In2Ga)", "note": "Its form is shallow in r²SCAN, and may ionise in a larger cell. Its form is of a sort that in HSE06 is almost never as stable as charge +1, except in Ga-rich films with no In.", "r²SCAN": 5.32, "LAK": 5.29, "HSE06": 5.53}, {"member": "cell 5, site 116, O 127 (InGa)", "note": "Its form is of a sort that in HSE06 is almost never as stable as charge +1, except in Ga-rich films with no In.", "r²SCAN": 4.14, "LAK": 4.38, "HSE06": 4.14}, {"note": "Its form leaves a lasting rearrangement of the film. Its form is of a sort that in HSE06 is almost never as stable as charge +1, except in Ga-rich films with no In."}, {"member": "cell 5, site 161, O 161 (InGa)", "note": "Its form is of a sort that in HSE06 is almost never as stable as charge +1, except in Ga-rich films with no In.", "r²SCAN": 6.35, "LAK": 6.15, "HSE06": 6.49}, {"member": "cell 6, site 102, O 78 (InZn2)", "note": "Its form lies over another that a wider search found at its site. Its form is of a sort that in HSE06 is almost never as stable as charge +1, except in Ga-rich films with no In.", "r²SCAN": 6.11, "LAK": 6.44, "HSE06": 6.07}, {"member": "cell 6, site 152, O 137 (InGaZn)", "note": "Its form leaves a lasting rearrangement of the film. Its form lies over another that a wider search found at its site. Its form is of a sort that in HSE06 is almost never as stable as charge +1, except in Ga-rich films with no In.", "r²SCAN": 6.25, "LAK": 6.5, "HSE06": 6.28}, {"member": "cell 6, site 164, O 164 (In3)", "note": "Its form is shallow in r²SCAN, and may ionise in a larger cell. Its form leaves a lasting rearrangement of the film. Its form is of a sort that in HSE06 is almost never as stable as charge +1, except in Ga-rich films with no In.", "r²SCAN": 5.59, "LAK": 5.84, "HSE06": 5.62}, {"member": "cell 6, site 84, O 81 (In2Zn)", "note": "Its form is of a sort that in HSE06 is almost never as stable as charge +1, except in Ga-rich films with no In.", "r²SCAN": 6.28, "LAK": 6.6, "HSE06": 6.24}, {"member": "cell 7, site 124, O 109 (In2Zn)", "note": "Its form leaves a lasting rearrangement of the film. Its form lies over another that a wider search found at its site. Its form is of a sort that in HSE06 is almost never as stable as charge +1, except in Ga-rich films with no In.", "r²SCAN": 6.44, "LAK": 6.8, "HSE06": 6.41}, {"member": "cell 7, site 130, O 107 (InGa)", "note": "Its form is shallow in r²SCAN, and may ionise in a larger cell. Its form is of a sort that in HSE06 is almost never as stable as charge +1, except in Ga-rich films with no In.", "r²SCAN": 6.56, "LAK": 6.32, "HSE06": 6.72}, {"member": "cell 7, site 148, O 91 (InGa)", "note": "Its form is shallow in r²SCAN, and may ionise in a larger cell. Its form is of a sort that in HSE06 is almost never as stable as charge +1, except in Ga-rich films with no In.", "r²SCAN": 5.41, "LAK": 5.3, "HSE06": 5.55}, {"member": "cell 7, site 149, O 153 (InGaZn)", "note": "Its form leaves a lasting rearrangement of the film. Its form is of a sort that in HSE06 is almost never as stable as charge +1, except in Ga-rich films with no In.", "r²SCAN": 5.69, "LAK": 6.03, "HSE06": 5.68}, {"member": "cell 8, site 114, O 109 (GaZn)", "note": "Its form is shallow in r²SCAN, and may ionise in a larger cell. Its form leaves a lasting rearrangement of the film. Its form is of a sort that in HSE06 is almost never as stable as charge +1, except in Ga-rich films with no In.", "r²SCAN": 5.94, "LAK": 5.71, "HSE06": 6.11}, {"member": "cell 8, site 141, O 79 (In2)", "note": "Its form is of a sort that in HSE06 is almost never as stable as charge +1, except in Ga-rich films with no In.", "r²SCAN": 5.98, "LAK": 6.13, "HSE06": 6.06}, {"member": "cell 8, site 152, O 97 (InZn)", "note": "Its form leaves a lasting rearrangement of the film. Its form is of a sort that in HSE06 is almost never as stable as charge +1, except in Ga-rich films with no In.", "r²SCAN": 7.32, "LAK": 7.51, "HSE06": 7.32}, {"member": "cell 8, site 99, O 133 (In2Zn)", "note": "Its form leaves a lasting rearrangement of the film. Its form is of a sort that in HSE06 is almost never as stable as charge +1, except in Ga-rich films with no In.", "r²SCAN": 6.35, "LAK": 6.71, "HSE06": 6.36}]}, {"quantity": "the size of ¹⁷O's C_Q at a hydroxyl's O at charge +1, in MHz", "methods_and_checks": ["Plane-wave PAW DFT in VASP 6.6.1, with the potentials In_d, Ga_d_GW, Zn, O and H, at 450 eV, in a periodic amorphous cell of about 72 metal atoms, made self-consistent at the one k-point (¼, ¼, ¼). Each run begins with a rough one in PBEsol, which in a charged cell gives a BRMIX warning, as it starts from neutral atoms. Every run is a single point at a structure that r²SCAN relaxed in our DFT code, in a cell that a learned potential had quenched. A defect's structure is a minimum from a search about one site. It needn't be the lowest there, nor its charge the stable one. The cell has one defect for about 100 O, and a uniform background cancels any charge. Its O are matched to the perfect film's by the least movement, which also names any vacant site, and a distance from the defect is from the nearest of that site and its H. r²SCAN and LAK are meta-GGAs, and HSE06 is a screened hybrid. A quadrupole coupling, as NMR sees it, is C_Q = eQV_zz/h, where V_zz is the largest principal value in size of the electric field gradient at the nucleus, with the atoms at rest and no spin. η is that tensor's asymmetry, from 0 to 1, and near 1 the sign of C_Q means little. Q is 2.85783 for ²H, −25.58 for ¹⁷O, 772 for ¹¹⁵In, 107 for ⁷¹Ga and 122 for ⁶⁷Zn, in mb (Pyykkö, Mol. Phys. 116, 1328, 2018), the last good to 8%. The cores are frozen, so their polarisation is left out. The atoms described are any H, any hydroxyl's O, the nearest metal to any H on metal and, where electrons are trapped, the nearby metal or pair of metals whose spheres gain most s electrons in r²SCAN. Beside an H, those must also match the metals that hold the electrons in our DFT code. If that leaves no O or no metal, the most changed one is added, which is that within 4 Å whose 1s level the defect moves most, up or down. In, Ga and Zn count as bonded to O within 2.65, 2.35 and 2.5 Å, and to H within 2.45, 2.2 and 2.25, and H to O within 1.3. Against PySCF's r²SCAN with all electrons in 11 small molecules, the gradients at In, Ga and Zn were on average 10 to 12% too small with the usual potentials, and 2 to 4% with semicore ones, which free the next s and p shells. With either they were about 4% too small at O, and 3% too large at H. In four cells of amorphous InGaZnO₄, semicore potentials raised In's by 10%, Ga's by 9% and Zn's by 4%. No value here is corrected for that. In five defects' cells with the usual potentials, a cutoff of 600 eV or four k-points moved an element's in r²SCAN by under 1% on average. No larger cell was tried, and no second code has repeated a film. Against seven measured couplings of Zn, Ga and O in crystalline oxides and hydroxides, r²SCAN's median miss was 20%, which misses our bar of 15%, LAK's 20% and HSE06's 18%. r²SCAN's were 20 to 26% too small at three Ga, 43% at the one Zn, and up to 17% too large at three O. With semicore potentials, which we tried afterwards, its median miss was 18%. We found none at In or H, or in a film."], "members": [{"member": "cell 1, site 100, O 145 (InZn2)", "r²SCAN": 5.67, "LAK": 5.97, "HSE06": 5.71}, {"member": "cell 1, site 143, O 143 (In2Zn)", "note": "Its form leaves a lasting rearrangement of the film. Its form lies over another that a wider search found at its site.", "r²SCAN": 6.7, "LAK": 6.93, "HSE06": 6.7}, {"member": "cell 1, site 149, O 153 (In2)", "r²SCAN": 5.7, "LAK": 5.86, "HSE06": 5.84}, {"member": "cell 1, site 164, O 146 (GaZn)", "r²SCAN": 6.48, "LAK": 6.71, "HSE06": 6.55}, {"member": "cell 2, site 107, O 151 (InZn2)", "r²SCAN": 5.22, "LAK": 5.54, "HSE06": 5.21}, {"member": "cell 2, site 110, O 126 (In2Zn)", "r²SCAN": 6.38, "LAK": 6.68, "HSE06": 6.36}, {"member": "cell 2, site 127, O 96 (GaZn)", "note": "Its form leaves a lasting rearrangement of the film.", "r²SCAN": 5.07, "LAK": 4.95, "HSE06": 5.14}, {"member": "cell 2, site 135, O 79 (InZn2)", "r²SCAN": 5.28, "LAK": 5.5, "HSE06": 5.37}, {"member": "cell 3, site 119, O 119 (InZn2)", "note": "Its form leaves a lasting rearrangement of the film.", "r²SCAN": 5.19, "LAK": 5.47, "HSE06": 5.21}, {"member": "cell 3, site 133, O 87 (In2Zn)", "note": "Its form leaves a lasting rearrangement of the film.", "r²SCAN": 5.39, "LAK": 5.67, "HSE06": 5.36}, {"member": "cell 3, site 135, O 153 (InZn2)", "r²SCAN": 6.59, "LAK": 6.67, "HSE06": 6.64}, {"member": "cell 3, site 92, O 125 (In2)", "r²SCAN": 6.5, "LAK": 6.78, "HSE06": 6.47}, {"member": "cell 4, site 149, O 153 (InZn2)", "note": "Its form leaves a lasting rearrangement of the film.", "r²SCAN": 3.62, "LAK": 3.58, "HSE06": 3.72}, {"r²SCAN": 6.5, "LAK": 6.63, "HSE06": 6.56}, {"member": "cell 4, site 78, O 78 (InGaZn)", "r²SCAN": 7.16, "LAK": 7.49, "HSE06": 7.1}, {"member": "cell 4, site 97, O 97 (In2)", "note": "Its form lies over another that a wider search found at its site.", "r²SCAN": 7.84, "LAK": 7.48, "HSE06": 8.0}, {"member": "cell 5, site 103, O 143 (InGaZn)", "r²SCAN": 4.1, "LAK": 4.39, "HSE06": 4.11}, {"member": "cell 5, site 116, O 107 (In2Ga)", "note": "Its form leaves a lasting rearrangement of the film.", "r²SCAN": 5.41, "LAK": 5.61, "HSE06": 5.44}, {"r²SCAN": 4.47, "LAK": 4.62}, {"member": "cell 5, site 161, O 162 (Ga2)", "note": "Its form relaxes to another structure in HSE06.", "r²SCAN": 7.35, "LAK": 7.0, "HSE06": 7.54}, {"member": "cell 6, site 102, O 142 (In2)", "r²SCAN": 6.87, "LAK": 7.03, "HSE06": 6.86}, {"member": "cell 6, site 152, O 158 (InGa)", "note": "Its form leaves a lasting rearrangement of the film.", "r²SCAN": 5.74, "LAK": 5.84, "HSE06": 5.8}, {"member": "cell 6, site 164, O 164 (In3)", "note": "Its form lies over another that a wider search found at its site.", "r²SCAN": 5.43, "LAK": 5.67, "HSE06": 5.45}, {"member": "cell 6, site 84, O 116 (In2Ga)", "note": "Its form leaves a lasting rearrangement of the film.", "r²SCAN": 4.91, "LAK": 5.1, "HSE06": 4.95}, {"member": "cell 7, site 124, O 126 (InZn2)", "r²SCAN": 4.41, "LAK": 4.62, "HSE06": 4.49}, {"member": "cell 7, site 130, O 120 (GaZn)", "note": "Its form leaves a lasting rearrangement of the film.", "r²SCAN": 7.47, "LAK": 7.35, "HSE06": 7.59}, {"member": "cell 7, site 148, O 123 (InGa)", "r²SCAN": 7.46, "LAK": 7.31, "HSE06": 7.61}, {"member": "cell 7, site 149, O 142 (InGaZn)", "note": "Its form lies over another that a wider search found at its site.", "r²SCAN": 6.45, "LAK": 6.24, "HSE06": 6.61}, {"member": "cell 7, site 149, from a later search, O 153 (InGaZn)", "note": "Its form leaves a lasting rearrangement of the film.", "r²SCAN": 5.51, "LAK": 5.83, "HSE06": 5.51}, {"member": "cell 8, site 114, O 147 (In3)", "r²SCAN": 4.33, "LAK": 4.71, "HSE06": 4.29}, {"member": "cell 8, site 141, O 79 (In3)", "r²SCAN": 6.22, "LAK": 6.61, "HSE06": 6.14}, {"member": "cell 8, site 152, O 82 (GaZn)", "note": "Its form leaves a lasting rearrangement of the film.", "r²SCAN": 7.0, "LAK": 6.92, "HSE06": 7.02}, {"member": "cell 8, site 99, O 99 (In2Ga)", "note": "Its form leaves a lasting rearrangement of the film.", "r²SCAN": 5.2, "LAK": 5.4, "HSE06": 5.24}]}, {"quantity": "the size of ¹⁷O's C_Q at the most changed O within 4 Å at charge −1, in MHz", "methods_and_checks": ["Plane-wave PAW DFT in VASP 6.6.1, with the potentials In_d, Ga_d_GW, Zn, O and H, at 450 eV, in a periodic amorphous cell of about 72 metal atoms, made self-consistent at the one k-point (¼, ¼, ¼). Each run begins with a rough one in PBEsol, which in a charged cell gives a BRMIX warning, as it starts from neutral atoms. Every run is a single point at a structure that r²SCAN relaxed in our DFT code, in a cell that a learned potential had quenched. A defect's structure is a minimum from a search about one site. It needn't be the lowest there, nor its charge the stable one. The cell has one defect for about 100 O, and a uniform background cancels any charge. Its O are matched to the perfect film's by the least movement, which also names any vacant site, and a distance from the defect is from the nearest of that site and its H. r²SCAN and LAK are meta-GGAs, and HSE06 is a screened hybrid. A quadrupole coupling, as NMR sees it, is C_Q = eQV_zz/h, where V_zz is the largest principal value in size of the electric field gradient at the nucleus, with the atoms at rest and no spin. η is that tensor's asymmetry, from 0 to 1, and near 1 the sign of C_Q means little. Q is 2.85783 for ²H, −25.58 for ¹⁷O, 772 for ¹¹⁵In, 107 for ⁷¹Ga and 122 for ⁶⁷Zn, in mb (Pyykkö, Mol. Phys. 116, 1328, 2018), the last good to 8%. The cores are frozen, so their polarisation is left out. The atoms described are any H, any hydroxyl's O, the nearest metal to any H on metal and, where electrons are trapped, the nearby metal or pair of metals whose spheres gain most s electrons in r²SCAN. Beside an H, those must also match the metals that hold the electrons in our DFT code. If that leaves no O or no metal, the most changed one is added, which is that within 4 Å whose 1s level the defect moves most, up or down. In, Ga and Zn count as bonded to O within 2.65, 2.35 and 2.5 Å, and to H within 2.45, 2.2 and 2.25, and H to O within 1.3. Against PySCF's r²SCAN with all electrons in 11 small molecules, the gradients at In, Ga and Zn were on average 10 to 12% too small with the usual potentials, and 2 to 4% with semicore ones, which free the next s and p shells. With either they were about 4% too small at O, and 3% too large at H. In four cells of amorphous InGaZnO₄, semicore potentials raised In's by 10%, Ga's by 9% and Zn's by 4%. No value here is corrected for that. In five defects' cells with the usual potentials, a cutoff of 600 eV or four k-points moved an element's in r²SCAN by under 1% on average. No larger cell was tried, and no second code has repeated a film. Against seven measured couplings of Zn, Ga and O in crystalline oxides and hydroxides, r²SCAN's median miss was 20%, which misses our bar of 15%, LAK's 20% and HSE06's 18%. r²SCAN's were 20 to 26% too small at three Ga, 43% at the one Zn, and up to 17% too large at three O. With semicore potentials, which we tried afterwards, its median miss was 18%. We found none at In or H, or in a film."], "members": [{"member": "cell 1, site 100, O 79 (In2Ga)", "note": "Its form is of a sort that usually isn't the lowest at this charge.", "r²SCAN": 5.12, "LAK": 4.8, "HSE06": 5.31}, {"member": "cell 1, site 143, O 124 (In2GaZn)", "note": "Its form is of a sort that usually isn't the lowest at this charge.", "r²SCAN": 3.18, "LAK": 3.0, "HSE06": 3.33}, {"member": "cell 1, site 149, O 133 (In4)", "note": "Its form is of a sort that usually isn't the lowest at this charge.", "r²SCAN": 2.41, "LAK": 2.17, "HSE06": 2.61}, {"member": "cell 1, site 164, O 93 (InGaZn2)", "note": "Its form is of a sort that usually isn't the lowest at this charge.", "r²SCAN": 3.73, "LAK": 3.52, "HSE06": 3.91}, {"member": "cell 2, site 107, O 151 (InZn2)", "note": "Its form leaves a lasting rearrangement of the film. Its form is of a sort that usually isn't the lowest at this charge.", "r²SCAN": 4.93, "LAK": 4.37, "HSE06": 5.18}, {"member": "cell 2, site 110, O 124 (InGaZn)", "note": "Its form leaves a lasting rearrangement of the film. Its form is of a sort that usually isn't the lowest at this charge.", "r²SCAN": 4.89, "LAK": 4.58, "HSE06": 5.03}, {"member": "cell 2, site 127, O 106 (In2Ga2)", "note": "Its form is of a sort that usually isn't the lowest at this charge.", "r²SCAN": 3.24, "LAK": 3.0, "HSE06": 3.41}, {"member": "cell 2, site 135, O 75 (Ga2Zn)", "note": "Its form is of a sort that usually isn't the lowest at this charge.", "r²SCAN": 5.75, "LAK": 5.32, "HSE06": 5.93}, {"member": "cell 3, site 119, O 86 (InGaZn)", "note": "Its form is of a sort that usually isn't the lowest at this charge.", "r²SCAN": 5.21, "LAK": 4.92, "HSE06": 5.4}, {"member": "cell 3, site 133, O 155 (Ga2Zn)", "note": "Its form leaves a lasting rearrangement of the film. Its form is of a sort that usually isn't the lowest at this charge.", "r²SCAN": 4.36, "LAK": 4.03, "HSE06": 4.52}, {"member": "cell 3, site 135, O 103 (In2Zn)", "note": "Its form is of a sort that usually isn't the lowest at this charge.", "r²SCAN": 5.04, "LAK": 4.52, "HSE06": 5.35}, {"member": "cell 3, site 92, O 130 (In2Zn)", "note": "Its form leaves a lasting rearrangement of the film. Its form is of a sort that usually isn't the lowest at this charge.", "r²SCAN": 4.12, "LAK": 3.88, "HSE06": 4.32}, {"member": "cell 4, site 149, O 107 (In2GaZn)", "note": "Its form is of a sort that usually isn't the lowest at this charge.", "r²SCAN": 2.83, "LAK": 2.76, "HSE06": 2.95}, {"note": "Its form leaves a lasting rearrangement of the film. Its form lies over another that a wider search found at its site. Its form is of a sort that usually isn't the lowest at this charge."}, {"member": "cell 4, site 78, O 86 (In2Ga)", "note": "Its form is of a sort that usually isn't the lowest at this charge.", "r²SCAN": 4.21, "LAK": 3.83}, {"member": "cell 4, site 97, O 116 (In3)", "note": "Its form is of a sort that usually isn't the lowest at this charge.", "r²SCAN": 5.63, "LAK": 5.04, "HSE06": 5.96}, {"member": "cell 5, site 103, O 125 (InGaZn)", "note": "Its form is of a sort that usually isn't the lowest at this charge.", "r²SCAN": 3.63, "LAK": 3.43, "HSE06": 3.7}, {"member": "cell 5, site 116, O 154 (Ga2Zn)", "note": "Its form is of a sort that usually isn't the lowest at this charge.", "r²SCAN": 6.14, "LAK": 5.77, "HSE06": 6.36}, {"note": "Its form is of a sort that usually isn't the lowest at this charge. Its form relaxes to another structure in HSE06.", "r²SCAN": 1.79, "LAK": 1.67, "HSE06": 1.91}, {"member": "cell 5, site 161, O 126 (InGaZn)", "note": "Its form is of a sort that usually isn't the lowest at this charge.", "r²SCAN": 3.9, "LAK": 3.59, "HSE06": 4.08}, {"member": "cell 6, site 102, O 107 (In2Ga2)", "note": "Its form leaves a lasting rearrangement of the film. Its form is of a sort that usually isn't the lowest at this charge. Its form relaxes to another structure in HSE06.", "r²SCAN": 2.52, "LAK": 2.35, "HSE06": 2.6}, {"member": "cell 6, site 152, O 89 (InGa2)", "note": "Its form is of a sort that usually isn't the lowest at this charge.", "r²SCAN": 4.88, "LAK": 4.45, "HSE06": 5.15}, {"member": "cell 6, site 164, O 129 (In2Ga2)", "note": "Its form is of a sort that usually isn't the lowest at this charge.", "r²SCAN": 2.7, "LAK": 2.61, "HSE06": 2.77}, {"member": "cell 6, site 84, O 159 (Ga2)", "note": "Its form leaves a lasting rearrangement of the film. Its form is of a sort that usually isn't the lowest at this charge.", "r²SCAN": 5.11, "LAK": 4.71, "HSE06": 5.34}, {"member": "cell 7, site 124, O 156 (In3Ga)", "note": "Its form leaves a lasting rearrangement of the film. Its form is of a sort that usually isn't the lowest at this charge.", "r²SCAN": 1.84, "LAK": 1.68, "HSE06": 1.94}, {"member": "cell 7, site 130, O 146 (In2Zn)", "note": "Its form is of a sort that usually isn't the lowest at this charge.", "r²SCAN": 3.81, "LAK": 3.42, "HSE06": 3.94}, {"member": "cell 7, site 148, O 146 (In2Zn)", "note": "Its form is of a sort that usually isn't the lowest at this charge.", "r²SCAN": 4.45, "LAK": 3.88, "HSE06": 4.68}, {"note": "Its form is of a sort that usually isn't the lowest at this charge.", "r²SCAN": 4.87, "LAK": 4.35, "HSE06": 5.13}, {"member": "cell 8, site 114, O 153 (InZn2)", "note": "Its form leaves a lasting rearrangement of the film. Its form is of a sort that usually isn't the lowest at this charge.", "r²SCAN": 4.06, "LAK": 3.83, "HSE06": 4.11}, {"member": "cell 8, site 141, O 153 (InGaZn)", "note": "Its form is of a sort that usually isn't the lowest at this charge.", "r²SCAN": 5.32, "LAK": 4.97, "HSE06": 5.43}, {"member": "cell 8, site 152, O 123 (In2Ga)", "note": "Its form is of a sort that usually isn't the lowest at this charge.", "r²SCAN": 5.62, "LAK": 5.14, "HSE06": 5.87}, {"member": "cell 8, site 99, O 161 (In2GaZn)", "note": "Its form is of a sort that usually isn't the lowest at this charge.", "r²SCAN": 3.28, "LAK": 3.1, "HSE06": 3.38}]}, {"quantity": "the size of ⁶⁷Zn's C_Q at the nearest metal to an H on metal at charge −1, in MHz", "methods_and_checks": ["Plane-wave PAW DFT in VASP 6.6.1, with the potentials In_d, Ga_d_GW, Zn, O and H, at 450 eV, in a periodic amorphous cell of about 72 metal atoms, made self-consistent at the one k-point (¼, ¼, ¼). Each run begins with a rough one in PBEsol, which in a charged cell gives a BRMIX warning, as it starts from neutral atoms. Every run is a single point at a structure that r²SCAN relaxed in our DFT code, in a cell that a learned potential had quenched. A defect's structure is a minimum from a search about one site. It needn't be the lowest there, nor its charge the stable one. The cell has one defect for about 100 O, and a uniform background cancels any charge. Its O are matched to the perfect film's by the least movement, which also names any vacant site, and a distance from the defect is from the nearest of that site and its H. r²SCAN and LAK are meta-GGAs, and HSE06 is a screened hybrid. A quadrupole coupling, as NMR sees it, is C_Q = eQV_zz/h, where V_zz is the largest principal value in size of the electric field gradient at the nucleus, with the atoms at rest and no spin. η is that tensor's asymmetry, from 0 to 1, and near 1 the sign of C_Q means little. Q is 2.85783 for ²H, −25.58 for ¹⁷O, 772 for ¹¹⁵In, 107 for ⁷¹Ga and 122 for ⁶⁷Zn, in mb (Pyykkö, Mol. Phys. 116, 1328, 2018), the last good to 8%. The cores are frozen, so their polarisation is left out. The atoms described are any H, any hydroxyl's O, the nearest metal to any H on metal and, where electrons are trapped, the nearby metal or pair of metals whose spheres gain most s electrons in r²SCAN. Beside an H, those must also match the metals that hold the electrons in our DFT code. If that leaves no O or no metal, the most changed one is added, which is that within 4 Å whose 1s level the defect moves most, up or down. In, Ga and Zn count as bonded to O within 2.65, 2.35 and 2.5 Å, and to H within 2.45, 2.2 and 2.25, and H to O within 1.3. Against PySCF's r²SCAN with all electrons in 11 small molecules, the gradients at In, Ga and Zn were on average 10 to 12% too small with the usual potentials, and 2 to 4% with semicore ones, which free the next s and p shells. With either they were about 4% too small at O, and 3% too large at H. In four cells of amorphous InGaZnO₄, semicore potentials raised In's by 10%, Ga's by 9% and Zn's by 4%. No value here is corrected for that. In five defects' cells with the usual potentials, a cutoff of 600 eV or four k-points moved an element's in r²SCAN by under 1% on average. No larger cell was tried, and no second code has repeated a film. Against seven measured couplings of Zn, Ga and O in crystalline oxides and hydroxides, r²SCAN's median miss was 20%, which misses our bar of 15%, LAK's 20% and HSE06's 18%. r²SCAN's were 20 to 26% too small at three Ga, 43% at the one Zn, and up to 17% too large at three O. With semicore potentials, which we tried afterwards, its median miss was 18%. We found none at In or H, or in a film."], "members": [{"member": "cell 1, site 100, Zn 53 (3 O and 1 H)", "note": "Its form is of a sort that usually isn't the lowest at this charge.", "r²SCAN": 17.6, "LAK": 17.9, "HSE06": 18.2}, {"member": "cell 2, site 107, Zn 67 (3 O and 1 H)", "note": "Its form leaves a lasting rearrangement of the film. Its form is of a sort that usually isn't the lowest at this charge.", "r²SCAN": 20.9, "LAK": 21.2, "HSE06": 21.6}, {"member": "cell 3, site 119, Zn 63 (4 O and 1 H)", "note": "Its form is of a sort that usually isn't the lowest at this charge.", "r²SCAN": 14.7, "LAK": 14.6, "HSE06": 14.9}, {"member": "cell 3, site 133, Zn 62 (3 O and 1 H)", "note": "Its form leaves a lasting rearrangement of the film. Its form is of a sort that usually isn't the lowest at this charge.", "r²SCAN": 18.2, "LAK": 18.4, "HSE06": 18.9}, {"member": "cell 3, site 92, Zn 54 (3 O and 1 H)", "note": "Its form leaves a lasting rearrangement of the film. Its form is of a sort that usually isn't the lowest at this charge.", "r²SCAN": 13.6, "LAK": 13.7, "HSE06": 14.7}, {"note": "Its form leaves a lasting rearrangement of the film. Its form lies over another that a wider search found at its site. Its form is of a sort that usually isn't the lowest at this charge."}, {"member": "cell 8, site 141, Zn 63 (3 O and 1 H)", "note": "Its form is of a sort that usually isn't the lowest at this charge.", "r²SCAN": 13.0, "LAK": 13.1, "HSE06": 13.2}]}, {"quantity": "the size of ⁶⁷Zn's C_Q at the most changed metal within 4 Å at charge +1, in MHz", "methods_and_checks": ["Plane-wave PAW DFT in VASP 6.6.1, with the potentials In_d, Ga_d_GW, Zn, O and H, at 450 eV, in a periodic amorphous cell of about 72 metal atoms, made self-consistent at the one k-point (¼, ¼, ¼). Each run begins with a rough one in PBEsol, which in a charged cell gives a BRMIX warning, as it starts from neutral atoms. Every run is a single point at a structure that r²SCAN relaxed in our DFT code, in a cell that a learned potential had quenched. A defect's structure is a minimum from a search about one site. It needn't be the lowest there, nor its charge the stable one. The cell has one defect for about 100 O, and a uniform background cancels any charge. Its O are matched to the perfect film's by the least movement, which also names any vacant site, and a distance from the defect is from the nearest of that site and its H. r²SCAN and LAK are meta-GGAs, and HSE06 is a screened hybrid. A quadrupole coupling, as NMR sees it, is C_Q = eQV_zz/h, where V_zz is the largest principal value in size of the electric field gradient at the nucleus, with the atoms at rest and no spin. η is that tensor's asymmetry, from 0 to 1, and near 1 the sign of C_Q means little. Q is 2.85783 for ²H, −25.58 for ¹⁷O, 772 for ¹¹⁵In, 107 for ⁷¹Ga and 122 for ⁶⁷Zn, in mb (Pyykkö, Mol. Phys. 116, 1328, 2018), the last good to 8%. The cores are frozen, so their polarisation is left out. The atoms described are any H, any hydroxyl's O, the nearest metal to any H on metal and, where electrons are trapped, the nearby metal or pair of metals whose spheres gain most s electrons in r²SCAN. Beside an H, those must also match the metals that hold the electrons in our DFT code. If that leaves no O or no metal, the most changed one is added, which is that within 4 Å whose 1s level the defect moves most, up or down. In, Ga and Zn count as bonded to O within 2.65, 2.35 and 2.5 Å, and to H within 2.45, 2.2 and 2.25, and H to O within 1.3. Against PySCF's r²SCAN with all electrons in 11 small molecules, the gradients at In, Ga and Zn were on average 10 to 12% too small with the usual potentials, and 2 to 4% with semicore ones, which free the next s and p shells. With either they were about 4% too small at O, and 3% too large at H. In four cells of amorphous InGaZnO₄, semicore potentials raised In's by 10%, Ga's by 9% and Zn's by 4%. No value here is corrected for that. In five defects' cells with the usual potentials, a cutoff of 600 eV or four k-points moved an element's in r²SCAN by under 1% on average. No larger cell was tried, and no second code has repeated a film. Against seven measured couplings of Zn, Ga and O in crystalline oxides and hydroxides, r²SCAN's median miss was 20%, which misses our bar of 15%, LAK's 20% and HSE06's 18%. r²SCAN's were 20 to 26% too small at three Ga, 43% at the one Zn, and up to 17% too large at three O. With semicore potentials, which we tried afterwards, its median miss was 18%. We found none at In or H, or in a film."], "members": [{"member": "cell 1, site 100, Zn 65 (4 O)", "r²SCAN": 29.0, "LAK": 29.8, "HSE06": 29.7}, {"member": "cell 1, site 164, Zn 70 (3 O)", "r²SCAN": 50.5, "LAK": 51.2, "HSE06": 51.0}, {"member": "cell 2, site 107, Zn 61 (4 O)", "r²SCAN": 14.7, "LAK": 14.9, "HSE06": 15.0}, {"member": "cell 2, site 127, Zn 57 (4 O)", "note": "Its form leaves a lasting rearrangement of the film.", "r²SCAN": 36.5, "LAK": 37.4, "HSE06": 37.3}, {"member": "cell 2, site 135, Zn 55 (4 O)", "r²SCAN": 27.7, "LAK": 28.4, "HSE06": 28.4}, {"member": "cell 3, site 133, Zn 57 (4 O)", "note": "Its form leaves a lasting rearrangement of the film.", "r²SCAN": 14.4, "LAK": 14.7, "HSE06": 14.9}, {"member": "cell 3, site 135, Zn 60 (4 O)", "r²SCAN": 9.4, "LAK": 9.4, "HSE06": 9.7}, {"member": "cell 4, site 97, Zn 71 (3 O)", "note": "Its form lies over another that a wider search found at its site.", "r²SCAN": 55.7, "LAK": 56.5, "HSE06": 56.6}, {"member": "cell 5, site 161, Zn 49 (3 O)", "note": "Its form relaxes to another structure in HSE06.", "r²SCAN": 47.6, "LAK": 48.3, "HSE06": 49.0}, {"member": "cell 7, site 149, Zn 67 (4 O)", "note": "Its form lies over another that a wider search found at its site.", "r²SCAN": 52.6, "HSE06": 53.3}, {"member": "cell 7, site 149, from a later search, Zn 53 (3 O)", "note": "Its form leaves a lasting rearrangement of the film.", "r²SCAN": 47.0, "LAK": 47.7, "HSE06": 48.0}, {"member": "cell 8, site 152, Zn 65 (3 O)", "note": "Its form leaves a lasting rearrangement of the film.", "r²SCAN": 49.8, "LAK": 50.6, "HSE06": 50.5}]}, {"quantity": "the size of ⁷¹Ga's C_Q at the nearest metal to an H on metal at charge −1, in MHz", "methods_and_checks": ["Plane-wave PAW DFT in VASP 6.6.1, with the potentials In_d, Ga_d_GW, Zn, O and H, at 450 eV, in a periodic amorphous cell of about 72 metal atoms, made self-consistent at the one k-point (¼, ¼, ¼). Each run begins with a rough one in PBEsol, which in a charged cell gives a BRMIX warning, as it starts from neutral atoms. Every run is a single point at a structure that r²SCAN relaxed in our DFT code, in a cell that a learned potential had quenched. A defect's structure is a minimum from a search about one site. It needn't be the lowest there, nor its charge the stable one. The cell has one defect for about 100 O, and a uniform background cancels any charge. Its O are matched to the perfect film's by the least movement, which also names any vacant site, and a distance from the defect is from the nearest of that site and its H. r²SCAN and LAK are meta-GGAs, and HSE06 is a screened hybrid. A quadrupole coupling, as NMR sees it, is C_Q = eQV_zz/h, where V_zz is the largest principal value in size of the electric field gradient at the nucleus, with the atoms at rest and no spin. η is that tensor's asymmetry, from 0 to 1, and near 1 the sign of C_Q means little. Q is 2.85783 for ²H, −25.58 for ¹⁷O, 772 for ¹¹⁵In, 107 for ⁷¹Ga and 122 for ⁶⁷Zn, in mb (Pyykkö, Mol. Phys. 116, 1328, 2018), the last good to 8%. The cores are frozen, so their polarisation is left out. The atoms described are any H, any hydroxyl's O, the nearest metal to any H on metal and, where electrons are trapped, the nearby metal or pair of metals whose spheres gain most s electrons in r²SCAN. Beside an H, those must also match the metals that hold the electrons in our DFT code. If that leaves no O or no metal, the most changed one is added, which is that within 4 Å whose 1s level the defect moves most, up or down. In, Ga and Zn count as bonded to O within 2.65, 2.35 and 2.5 Å, and to H within 2.45, 2.2 and 2.25, and H to O within 1.3. Against PySCF's r²SCAN with all electrons in 11 small molecules, the gradients at In, Ga and Zn were on average 10 to 12% too small with the usual potentials, and 2 to 4% with semicore ones, which free the next s and p shells. With either they were about 4% too small at O, and 3% too large at H. In four cells of amorphous InGaZnO₄, semicore potentials raised In's by 10%, Ga's by 9% and Zn's by 4%. No value here is corrected for that. In five defects' cells with the usual potentials, a cutoff of 600 eV or four k-points moved an element's in r²SCAN by under 1% on average. No larger cell was tried, and no second code has repeated a film. Against seven measured couplings of Zn, Ga and O in crystalline oxides and hydroxides, r²SCAN's median miss was 20%, which misses our bar of 15%, LAK's 20% and HSE06's 18%. r²SCAN's were 20 to 26% too small at three Ga, 43% at the one Zn, and up to 17% too large at three O. With semicore potentials, which we tried afterwards, its median miss was 18%. We found none at In or H, or in a film."], "members": [{"member": "cell 1, site 143, Ga 24 (3 O and 1 H)", "note": "Its form is of a sort that usually isn't the lowest at this charge.", "r²SCAN": 13.7, "LAK": 13.9, "HSE06": 14.2}, {"member": "cell 1, site 164, Ga 36 (3 O and 1 H)", "note": "Its form is of a sort that usually isn't the lowest at this charge.", "r²SCAN": 28.6, "LAK": 28.6, "HSE06": 29.6}, {"member": "cell 2, site 127, Ga 46 (3 O and 1 H)", "note": "Its form is of a sort that usually isn't the lowest at this charge.", "r²SCAN": 37.3, "LAK": 37.1, "HSE06": 38.2}, {"member": "cell 2, site 135, Ga 38 (3 O and 1 H)", "note": "Its form is of a sort that usually isn't the lowest at this charge.", "r²SCAN": 32.2, "LAK": 31.8, "HSE06": 32.8}, {"member": "cell 4, site 78, Ga 29 (3 O and 1 H)", "note": "Its form is of a sort that usually isn't the lowest at this charge.", "r²SCAN": 14.6, "LAK": 14.5, "HSE06": 15.1}, {"member": "cell 5, site 103, Ga 36 (4 O and 1 H)", "note": "Its form is of a sort that usually isn't the lowest at this charge.", "r²SCAN": 15.6, "LAK": 15.7, "HSE06": 16.0}, {"member": "cell 5, site 116, Ga 35 (3 O and 1 H)", "note": "Its form is of a sort that usually isn't the lowest at this charge.", "r²SCAN": 31.5, "LAK": 31.2, "HSE06": 32.3}, {"member": "cell 6, site 102, Ga 34 (3 O and 1 H)", "note": "Its form leaves a lasting rearrangement of the film. Its form is of a sort that usually isn't the lowest at this charge. Its form relaxes to another structure in HSE06.", "r²SCAN": 25.9, "LAK": 25.6, "HSE06": 26.4}, {"member": "cell 6, site 152, Ga 33 (3 O and 1 H)", "note": "Its form is of a sort that usually isn't the lowest at this charge.", "r²SCAN": 29.7, "LAK": 29.3, "HSE06": 30.6}, {"member": "cell 6, site 164, Ga 45 (4 O and 1 H)", "note": "Its form is of a sort that usually isn't the lowest at this charge.", "r²SCAN": 35.4, "LAK": 35.5, "HSE06": 36.5}, {"member": "cell 6, site 84, Ga 28 (3 O and 1 H)", "note": "Its form leaves a lasting rearrangement of the film. Its form is of a sort that usually isn't the lowest at this charge.", "r²SCAN": 33.7, "LAK": 33.4, "HSE06": 34.5}, {"member": "cell 7, site 149, Ga 29 (4 O and 1 H)", "note": "Its form is of a sort that usually isn't the lowest at this charge.", "r²SCAN": 29.2, "LAK": 29.4, "HSE06": 30.4}, {"member": "cell 8, site 114, Ga 46 (3 O and 1 H)", "note": "Its form leaves a lasting rearrangement of the film. Its form is of a sort that usually isn't the lowest at this charge.", "r²SCAN": 21.7, "LAK": 21.6, "HSE06": 22.4}, {"member": "cell 8, site 152, Ga 37 (4 O and 1 H)", "note": "Its form is of a sort that usually isn't the lowest at this charge.", "r²SCAN": 15.8, "LAK": 15.8, "HSE06": 16.2}, {"member": "cell 8, site 99, Ga 31 (3 O and 1 H)", "note": "Its form is of a sort that usually isn't the lowest at this charge.", "r²SCAN": 19.9, "LAK": 19.7, "HSE06": 20.4}], "agreement": {"margin": 0.2, "all methods": {"on_each_member's_sign": {"agree": 15, "disagree": 0}, "on_each_pair's_order": {"agree": 103, "disagree": 0, "too_close_to_tell": 2}}, "LAK against r²SCAN": {"on_each_member's_sign": {"agree": 15, "disagree": 0}, "on_each_pair's_order": {"agree": 103, "disagree": 0, "too_close_to_tell": 2}, "mean_difference": -0.113, "mean_absolute_difference_as_percent_of_the_mean_size": 0.8, "mean_absolute_difference_in_changes_between_members_as_percent_of_their_mean_size": 2.6}, "HSE06 against r²SCAN": {"on_each_member's_sign": {"agree": 15, "disagree": 0}, "on_each_pair's_order": {"agree": 103, "disagree": 0, "too_close_to_tell": 2}, "mean_difference": 0.72, "mean_absolute_difference_as_percent_of_the_mean_size": 2.8, "mean_absolute_difference_in_changes_between_members_as_percent_of_their_mean_size": 3.2}}}, {"quantity": "the size of ¹¹⁵In's C_Q at the most changed metal within 4 Å at charge +1, in MHz", "methods_and_checks": ["Plane-wave PAW DFT in VASP 6.6.1, with the potentials In_d, Ga_d_GW, Zn, O and H, at 450 eV, in a periodic amorphous cell of about 72 metal atoms, made self-consistent at the one k-point (¼, ¼, ¼). Each run begins with a rough one in PBEsol, which in a charged cell gives a BRMIX warning, as it starts from neutral atoms. Every run is a single point at a structure that r²SCAN relaxed in our DFT code, in a cell that a learned potential had quenched. A defect's structure is a minimum from a search about one site. It needn't be the lowest there, nor its charge the stable one. The cell has one defect for about 100 O, and a uniform background cancels any charge. Its O are matched to the perfect film's by the least movement, which also names any vacant site, and a distance from the defect is from the nearest of that site and its H. r²SCAN and LAK are meta-GGAs, and HSE06 is a screened hybrid. A quadrupole coupling, as NMR sees it, is C_Q = eQV_zz/h, where V_zz is the largest principal value in size of the electric field gradient at the nucleus, with the atoms at rest and no spin. η is that tensor's asymmetry, from 0 to 1, and near 1 the sign of C_Q means little. Q is 2.85783 for ²H, −25.58 for ¹⁷O, 772 for ¹¹⁵In, 107 for ⁷¹Ga and 122 for ⁶⁷Zn, in mb (Pyykkö, Mol. Phys. 116, 1328, 2018), the last good to 8%. The cores are frozen, so their polarisation is left out. The atoms described are any H, any hydroxyl's O, the nearest metal to any H on metal and, where electrons are trapped, the nearby metal or pair of metals whose spheres gain most s electrons in r²SCAN. Beside an H, those must also match the metals that hold the electrons in our DFT code. If that leaves no O or no metal, the most changed one is added, which is that within 4 Å whose 1s level the defect moves most, up or down. In, Ga and Zn count as bonded to O within 2.65, 2.35 and 2.5 Å, and to H within 2.45, 2.2 and 2.25, and H to O within 1.3. Against PySCF's r²SCAN with all electrons in 11 small molecules, the gradients at In, Ga and Zn were on average 10 to 12% too small with the usual potentials, and 2 to 4% with semicore ones, which free the next s and p shells. With either they were about 4% too small at O, and 3% too large at H. In four cells of amorphous InGaZnO₄, semicore potentials raised In's by 10%, Ga's by 9% and Zn's by 4%. No value here is corrected for that. In five defects' cells with the usual potentials, a cutoff of 600 eV or four k-points moved an element's in r²SCAN by under 1% on average. No larger cell was tried, and no second code has repeated a film. Against seven measured couplings of Zn, Ga and O in crystalline oxides and hydroxides, r²SCAN's median miss was 20%, which misses our bar of 15%, LAK's 20% and HSE06's 18%. r²SCAN's were 20 to 26% too small at three Ga, 43% at the one Zn, and up to 17% too large at three O. With semicore potentials, which we tried afterwards, its median miss was 18%. We found none at In or H, or in a film."], "members": [{"member": "cell 1, site 143, In 14 (5 O)", "note": "Its form leaves a lasting rearrangement of the film. Its form lies over another that a wider search found at its site.", "r²SCAN": 301.0, "LAK": 297.0, "HSE06": 320.0}, {"member": "cell 1, site 149, In 1 (5 O)", "r²SCAN": 362.0, "LAK": 360.0, "HSE06": 386.0}, {"member": "cell 2, site 110, In 12 (6 O)", "r²SCAN": 282.0, "LAK": 280.0, "HSE06": 298.0}, {"member": "cell 3, site 119, In 15 (5 O)", "note": "Its form leaves a lasting rearrangement of the film.", "r²SCAN": 174.0, "LAK": 173.0, "HSE06": 181.0}, {"member": "cell 5, site 116, In 15 (5 O)", "note": "Its form leaves a lasting rearrangement of the film.", "r²SCAN": 289.0, "LAK": 282.0, "HSE06": 303.0}, {"member": "cell 6, site 102, In 15 (6 O)", "r²SCAN": 240.0, "LAK": 237.0, "HSE06": 251.0}, {"member": "cell 6, site 164, In 16 (5 O)", "note": "Its form lies over another that a wider search found at its site.", "r²SCAN": 327.0, "LAK": 324.0, "HSE06": 350.0}, {"member": "cell 7, site 124, In 0 (6 O)", "r²SCAN": 188.0, "LAK": 187.0, "HSE06": 198.0}, {"member": "cell 7, site 148, In 21 (4 O)", "r²SCAN": 318.0, "LAK": 311.0, "HSE06": 339.0}, {"member": "cell 8, site 114, In 7 (5 O)", "r²SCAN": 227.0, "LAK": 221.0, "HSE06": 238.0}, {"member": "cell 8, site 141, In 2 (5 O)", "r²SCAN": 312.0, "LAK": 307.0, "HSE06": 330.0}], "agreement": {"margin": 2.0, "all methods": {"on_each_member's_sign": {"agree": 11, "disagree": 0}, "on_each_pair's_order": {"agree": 54, "disagree": 0, "too_close_to_tell": 1}}, "LAK against r²SCAN": {"on_each_member's_sign": {"agree": 11, "disagree": 0}, "on_each_pair's_order": {"agree": 54, "disagree": 0, "too_close_to_tell": 1}, "mean_difference": -3.73, "mean_absolute_difference_as_percent_of_the_mean_size": 1.4, "mean_absolute_difference_in_changes_between_members_as_percent_of_their_mean_size": 3.8}, "HSE06 against r²SCAN": {"on_each_member's_sign": {"agree": 11, "disagree": 0}, "on_each_pair's_order": {"agree": 55, "disagree": 0}, "mean_difference": 15.8, "mean_absolute_difference_as_percent_of_the_mean_size": 5.8, "mean_absolute_difference_in_changes_between_members_as_percent_of_their_mean_size": 9.7}}}, {"quantity": "the size of ¹¹⁵In's C_Q at the nearest metal to an H on metal at charge −1, in MHz", "methods_and_checks": ["Plane-wave PAW DFT in VASP 6.6.1, with the potentials In_d, Ga_d_GW, Zn, O and H, at 450 eV, in a periodic amorphous cell of about 72 metal atoms, made self-consistent at the one k-point (¼, ¼, ¼). Each run begins with a rough one in PBEsol, which in a charged cell gives a BRMIX warning, as it starts from neutral atoms. Every run is a single point at a structure that r²SCAN relaxed in our DFT code, in a cell that a learned potential had quenched. A defect's structure is a minimum from a search about one site. It needn't be the lowest there, nor its charge the stable one. The cell has one defect for about 100 O, and a uniform background cancels any charge. Its O are matched to the perfect film's by the least movement, which also names any vacant site, and a distance from the defect is from the nearest of that site and its H. r²SCAN and LAK are meta-GGAs, and HSE06 is a screened hybrid. A quadrupole coupling, as NMR sees it, is C_Q = eQV_zz/h, where V_zz is the largest principal value in size of the electric field gradient at the nucleus, with the atoms at rest and no spin. η is that tensor's asymmetry, from 0 to 1, and near 1 the sign of C_Q means little. Q is 2.85783 for ²H, −25.58 for ¹⁷O, 772 for ¹¹⁵In, 107 for ⁷¹Ga and 122 for ⁶⁷Zn, in mb (Pyykkö, Mol. Phys. 116, 1328, 2018), the last good to 8%. The cores are frozen, so their polarisation is left out. The atoms described are any H, any hydroxyl's O, the nearest metal to any H on metal and, where electrons are trapped, the nearby metal or pair of metals whose spheres gain most s electrons in r²SCAN. Beside an H, those must also match the metals that hold the electrons in our DFT code. If that leaves no O or no metal, the most changed one is added, which is that within 4 Å whose 1s level the defect moves most, up or down. In, Ga and Zn count as bonded to O within 2.65, 2.35 and 2.5 Å, and to H within 2.45, 2.2 and 2.25, and H to O within 1.3. Against PySCF's r²SCAN with all electrons in 11 small molecules, the gradients at In, Ga and Zn were on average 10 to 12% too small with the usual potentials, and 2 to 4% with semicore ones, which free the next s and p shells. With either they were about 4% too small at O, and 3% too large at H. In four cells of amorphous InGaZnO₄, semicore potentials raised In's by 10%, Ga's by 9% and Zn's by 4%. No value here is corrected for that. In five defects' cells with the usual potentials, a cutoff of 600 eV or four k-points moved an element's in r²SCAN by under 1% on average. No larger cell was tried, and no second code has repeated a film. Against seven measured couplings of Zn, Ga and O in crystalline oxides and hydroxides, r²SCAN's median miss was 20%, which misses our bar of 15%, LAK's 20% and HSE06's 18%. r²SCAN's were 20 to 26% too small at three Ga, 43% at the one Zn, and up to 17% too large at three O. With semicore potentials, which we tried afterwards, its median miss was 18%. We found none at In or H, or in a film."], "members": [{"member": "cell 1, site 149, In 23 (4 O and 1 H)", "note": "Its form is of a sort that usually isn't the lowest at this charge.", "r²SCAN": 473.0, "LAK": 462.0, "HSE06": 494.0}, {"member": "cell 2, site 110, In 14 (5 O and 1 H)", "note": "Its form leaves a lasting rearrangement of the film. Its form is of a sort that usually isn't the lowest at this charge.", "r²SCAN": 75.0, "LAK": 74.0, "HSE06": 77.0}, {"member": "cell 3, site 135, In 0 (3 O and 1 H)", "note": "Its form is of a sort that usually isn't the lowest at this charge.", "r²SCAN": 436.0, "LAK": 418.0, "HSE06": 455.0}, {"member": "cell 4, site 149, In 11 (4 O and 1 H)", "note": "Its form is of a sort that usually isn't the lowest at this charge.", "r²SCAN": 371.0, "LAK": 367.0, "HSE06": 389.0}, {"member": "cell 4, site 97, In 18 (4 O and 1 H)", "note": "Its form is of a sort that usually isn't the lowest at this charge.", "r²SCAN": 353.0, "LAK": 344.0, "HSE06": 369.0}, {"note": "Its form is of a sort that usually isn't the lowest at this charge. Its form relaxes to another structure in HSE06.", "r²SCAN": 113.0, "LAK": 115.0, "HSE06": 118.0}, {"member": "cell 5, site 161, In 7 (5 O and 1 H)", "note": "Its form is of a sort that usually isn't the lowest at this charge.", "r²SCAN": 425.0, "LAK": 417.0, "HSE06": 445.0}, {"member": "cell 7, site 124, In 12 (4 O and 1 H)", "note": "Its form leaves a lasting rearrangement of the film. Its form is of a sort that usually isn't the lowest at this charge.", "r²SCAN": 209.0, "LAK": 208.0, "HSE06": 222.0}, {"member": "cell 7, site 130, In 10 (4 O and 1 H)", "note": "Its form is of a sort that usually isn't the lowest at this charge.", "r²SCAN": 285.0, "LAK": 279.0, "HSE06": 299.0}, {"member": "cell 7, site 148, In 10 (4 O and 1 H)", "note": "Its form is of a sort that usually isn't the lowest at this charge.", "r²SCAN": 467.0, "LAK": 454.0, "HSE06": 484.0}], "agreement": {"margin": 2.0, "all methods": {"on_each_member's_sign": {"agree": 10, "disagree": 0}, "on_each_pair's_order": {"agree": 44, "disagree": 0, "too_close_to_tell": 1}}, "LAK against r²SCAN": {"on_each_member's_sign": {"agree": 10, "disagree": 0}, "on_each_pair's_order": {"agree": 44, "disagree": 0, "too_close_to_tell": 1}, "mean_difference": -6.9, "mean_absolute_difference_as_percent_of_the_mean_size": 2.3, "mean_absolute_difference_in_changes_between_members_as_percent_of_their_mean_size": 4.3}, "HSE06 against r²SCAN": {"on_each_member's_sign": {"agree": 10, "disagree": 0}, "on_each_pair's_order": {"agree": 45, "disagree": 0}, "mean_difference": 14.5, "mean_absolute_difference_as_percent_of_the_mean_size": 4.5, "mean_absolute_difference_in_changes_between_members_as_percent_of_their_mean_size": 4.2}}}, {"quantity": "the size of ⁶⁷Zn's C_Q at a metal with a share of the trapped electrons at charge −1 (with two electrons trapped on metals), in MHz", "methods_and_checks": ["Plane-wave PAW DFT in VASP 6.6.1, with the potentials In_d, Ga_d_GW, Zn, O and H, at 450 eV, in a periodic amorphous cell of about 72 metal atoms, made self-consistent at the one k-point (¼, ¼, ¼). Each run begins with a rough one in PBEsol, which in a charged cell gives a BRMIX warning, as it starts from neutral atoms. Every run is a single point at a structure that r²SCAN relaxed in our DFT code, in a cell that a learned potential had quenched. A defect's structure is a minimum from a search about one site. It needn't be the lowest there, nor its charge the stable one. The cell has one defect for about 100 O, and a uniform background cancels any charge. Its O are matched to the perfect film's by the least movement, which also names any vacant site, and a distance from the defect is from the nearest of that site and its H. r²SCAN and LAK are meta-GGAs, and HSE06 is a screened hybrid. A quadrupole coupling, as NMR sees it, is C_Q = eQV_zz/h, where V_zz is the largest principal value in size of the electric field gradient at the nucleus, with the atoms at rest and no spin. η is that tensor's asymmetry, from 0 to 1, and near 1 the sign of C_Q means little. Q is 2.85783 for ²H, −25.58 for ¹⁷O, 772 for ¹¹⁵In, 107 for ⁷¹Ga and 122 for ⁶⁷Zn, in mb (Pyykkö, Mol. Phys. 116, 1328, 2018), the last good to 8%. The cores are frozen, so their polarisation is left out. The atoms described are any H, any hydroxyl's O, the nearest metal to any H on metal and, where electrons are trapped, the nearby metal or pair of metals whose spheres gain most s electrons in r²SCAN. Beside an H, those must also match the metals that hold the electrons in our DFT code. If that leaves no O or no metal, the most changed one is added, which is that within 4 Å whose 1s level the defect moves most, up or down. In, Ga and Zn count as bonded to O within 2.65, 2.35 and 2.5 Å, and to H within 2.45, 2.2 and 2.25, and H to O within 1.3. Against PySCF's r²SCAN with all electrons in 11 small molecules, the gradients at In, Ga and Zn were on average 10 to 12% too small with the usual potentials, and 2 to 4% with semicore ones, which free the next s and p shells. With either they were about 4% too small at O, and 3% too large at H. In four cells of amorphous InGaZnO₄, semicore potentials raised In's by 10%, Ga's by 9% and Zn's by 4%. No value here is corrected for that. In five defects' cells with the usual potentials, a cutoff of 600 eV or four k-points moved an element's in r²SCAN by under 1% on average. No larger cell was tried, and no second code has repeated a film. Against seven measured couplings of Zn, Ga and O in crystalline oxides and hydroxides, r²SCAN's median miss was 20%, which misses our bar of 15%, LAK's 20% and HSE06's 18%. r²SCAN's were 20 to 26% too small at three Ga, 43% at the one Zn, and up to 17% too large at three O. With semicore potentials, which we tried afterwards, its median miss was 18%. We found none at In or H, or in a film."], "members": [{"member": "cell 2, site 110, Zn 66 (3 O)", "note": "Its form is shallow in r²SCAN, and may ionise in a larger cell. Its form leaves a lasting rearrangement of the film. Its form is of a sort that in HSE06 is almost never as stable as charge +1, except in Ga-rich films with no In.", "r²SCAN": 29.2, "LAK": 29.9, "HSE06": 30.2}, {"member": "cell 2, site 127, Zn 57 (2 O)", "note": "Its form is shallow in r²SCAN, and may ionise in a larger cell. Its form lies over another that a wider search found at its site. Its form is of a sort that in HSE06 is almost never as stable as charge +1, except in Ga-rich films with no In.", "r²SCAN": 39.8, "LAK": 40.3, "HSE06": 40.8}, {"member": "cell 2, site 127, Zn 66 (3 O)", "note": "Its form is shallow in r²SCAN, and may ionise in a larger cell. Its form lies over another that a wider search found at its site. Its form is of a sort that in HSE06 is almost never as stable as charge +1, except in Ga-rich films with no In.", "r²SCAN": 22.8, "LAK": 22.9, "HSE06": 24.1}, {"member": "cell 3, site 92, Zn 58 (3 O)", "note": "Its form is shallow in r²SCAN, and may ionise in a larger cell. Its form lies over another that a wider search found at its site. Its form is of a sort that in HSE06 is almost never as stable as charge +1, except in Ga-rich films with no In.", "r²SCAN": 27.9, "LAK": 28.6, "HSE06": 29.0}, {"member": "cell 3, site 92, from a search of the whole cell, Zn 58 (3 O)", "note": "Its form leaves a lasting rearrangement of the film. Its form is of a sort that in HSE06 is almost never as stable as charge +1, except in Ga-rich films with no In. Its form relaxes to another structure in HSE06.", "r²SCAN": 24.0, "LAK": 24.6, "HSE06": 25.0}, {"member": "cell 5, site 116, Zn 51 (2 O)", "note": "Its form is of a sort that in HSE06 is almost never as stable as charge +1, except in Ga-rich films with no In.", "r²SCAN": 42.3, "LAK": 42.6, "HSE06": 43.1}, {"member": "cell 8, site 152, Zn 65 (3 O)", "note": "Its form leaves a lasting rearrangement of the film. Its form is of a sort that in HSE06 is almost never as stable as charge +1, except in Ga-rich films with no In.", "r²SCAN": 18.8, "LAK": 19.1, "HSE06": 19.7}, {"member": "cell 8, site 99, Zn 57 (3 O)", "note": "Its form leaves a lasting rearrangement of the film. Its form is of a sort that in HSE06 is almost never as stable as charge +1, except in Ga-rich films with no In.", "r²SCAN": 16.3, "LAK": 17.0, "HSE06": 17.4}], "agreement": {"margin": 0.2, "all methods": {"on_each_member's_sign": {"agree": 8, "disagree": 0}, "on_each_pair's_order": {"agree": 28, "disagree": 0}}, "LAK against r²SCAN": {"on_each_member's_sign": {"agree": 8, "disagree": 0}, "on_each_pair's_order": {"agree": 28, "disagree": 0}, "mean_difference": 0.488, "mean_absolute_difference_as_percent_of_the_mean_size": 1.8, "mean_absolute_difference_in_changes_between_members_as_percent_of_their_mean_size": 2.4}, "HSE06 against r²SCAN": {"on_each_member's_sign": {"agree": 8, "disagree": 0}, "on_each_pair's_order": {"agree": 28, "disagree": 0}, "mean_difference": 1.03, "mean_absolute_difference_as_percent_of_the_mean_size": 3.7, "mean_absolute_difference_in_changes_between_members_as_percent_of_their_mean_size": 1.5}}}, {"quantity": "the size of ⁷¹Ga's C_Q at the most changed metal within 4 Å at charge +1, in MHz", "methods_and_checks": ["Plane-wave PAW DFT in VASP 6.6.1, with the potentials In_d, Ga_d_GW, Zn, O and H, at 450 eV, in a periodic amorphous cell of about 72 metal atoms, made self-consistent at the one k-point (¼, ¼, ¼). Each run begins with a rough one in PBEsol, which in a charged cell gives a BRMIX warning, as it starts from neutral atoms. Every run is a single point at a structure that r²SCAN relaxed in our DFT code, in a cell that a learned potential had quenched. A defect's structure is a minimum from a search about one site. It needn't be the lowest there, nor its charge the stable one. The cell has one defect for about 100 O, and a uniform background cancels any charge. Its O are matched to the perfect film's by the least movement, which also names any vacant site, and a distance from the defect is from the nearest of that site and its H. r²SCAN and LAK are meta-GGAs, and HSE06 is a screened hybrid. A quadrupole coupling, as NMR sees it, is C_Q = eQV_zz/h, where V_zz is the largest principal value in size of the electric field gradient at the nucleus, with the atoms at rest and no spin. η is that tensor's asymmetry, from 0 to 1, and near 1 the sign of C_Q means little. Q is 2.85783 for ²H, −25.58 for ¹⁷O, 772 for ¹¹⁵In, 107 for ⁷¹Ga and 122 for ⁶⁷Zn, in mb (Pyykkö, Mol. Phys. 116, 1328, 2018), the last good to 8%. The cores are frozen, so their polarisation is left out. The atoms described are any H, any hydroxyl's O, the nearest metal to any H on metal and, where electrons are trapped, the nearby metal or pair of metals whose spheres gain most s electrons in r²SCAN. Beside an H, those must also match the metals that hold the electrons in our DFT code. If that leaves no O or no metal, the most changed one is added, which is that within 4 Å whose 1s level the defect moves most, up or down. In, Ga and Zn count as bonded to O within 2.65, 2.35 and 2.5 Å, and to H within 2.45, 2.2 and 2.25, and H to O within 1.3. Against PySCF's r²SCAN with all electrons in 11 small molecules, the gradients at In, Ga and Zn were on average 10 to 12% too small with the usual potentials, and 2 to 4% with semicore ones, which free the next s and p shells. With either they were about 4% too small at O, and 3% too large at H. In four cells of amorphous InGaZnO₄, semicore potentials raised In's by 10%, Ga's by 9% and Zn's by 4%. No value here is corrected for that. In five defects' cells with the usual potentials, a cutoff of 600 eV or four k-points moved an element's in r²SCAN by under 1% on average. No larger cell was tried, and no second code has repeated a film. Against seven measured couplings of Zn, Ga and O in crystalline oxides and hydroxides, r²SCAN's median miss was 20%, which misses our bar of 15%, LAK's 20% and HSE06's 18%. r²SCAN's were 20 to 26% too small at three Ga, 43% at the one Zn, and up to 17% too large at three O. With semicore potentials, which we tried afterwards, its median miss was 18%. We found none at In or H, or in a film."], "members": [{"member": "cell 3, site 92, Ga 32 (4 O)", "r²SCAN": 20.3, "LAK": 20.4, "HSE06": 21.2}, {"member": "cell 4, site 149, Ga 35 (4 O)", "note": "Its form leaves a lasting rearrangement of the film.", "r²SCAN": 23.1, "LAK": 23.1, "HSE06": 24.3}, {"r²SCAN": 24.8, "LAK": 25.0, "HSE06": 25.8}, {"member": "cell 4, site 78, Ga 33 (4 O)", "r²SCAN": 27.1, "LAK": 27.4, "HSE06": 28.5}, {"member": "cell 5, site 103, Ga 32 (5 O)", "r²SCAN": 15.3, "LAK": 15.4, "HSE06": 15.8}, {"r²SCAN": 20.8, "LAK": 20.9, "HSE06": 21.5}, {"member": "cell 6, site 152, Ga 31 (4 O)", "note": "Its form leaves a lasting rearrangement of the film.", "r²SCAN": 13.2, "LAK": 13.2, "HSE06": 13.8}, {"member": "cell 6, site 84, Ga 47 (4 O)", "note": "Its form leaves a lasting rearrangement of the film.", "r²SCAN": 21.0, "LAK": 21.0, "HSE06": 22.1}, {"member": "cell 7, site 130, Ga 37 (4 O)", "note": "Its form leaves a lasting rearrangement of the film.", "r²SCAN": 15.6, "LAK": 15.6, "HSE06": 16.1}, {"member": "cell 8, site 99, Ga 42 (4 O)", "note": "Its form leaves a lasting rearrangement of the film.", "r²SCAN": 21.6, "LAK": 21.9, "HSE06": 22.5}], "agreement": {"margin": 0.2, "all methods": {"on_each_member's_sign": {"agree": 10, "disagree": 0}, "on_each_pair's_order": {"agree": 43, "disagree": 0, "too_close_to_tell": 2}}, "LAK against r²SCAN": {"on_each_member's_sign": {"agree": 10, "disagree": 0}, "on_each_pair's_order": {"agree": 43, "disagree": 0, "too_close_to_tell": 2}, "mean_difference": 0.11, "mean_absolute_difference_as_percent_of_the_mean_size": 0.5, "mean_absolute_difference_in_changes_between_members_as_percent_of_their_mean_size": 2.6}, "HSE06 against r²SCAN": {"on_each_member's_sign": {"agree": 10, "disagree": 0}, "on_each_pair's_order": {"agree": 44, "disagree": 0, "too_close_to_tell": 1}, "mean_difference": 0.88, "mean_absolute_difference_as_percent_of_the_mean_size": 4.3, "mean_absolute_difference_in_changes_between_members_as_percent_of_their_mean_size": 7.0}}}, {"quantity": "the size of ⁷¹Ga's C_Q at a metal with a share of the trapped electrons at charge −1 (with two electrons trapped on metals), in MHz", "methods_and_checks": ["Plane-wave PAW DFT in VASP 6.6.1, with the potentials In_d, Ga_d_GW, Zn, O and H, at 450 eV, in a periodic amorphous cell of about 72 metal atoms, made self-consistent at the one k-point (¼, ¼, ¼). Each run begins with a rough one in PBEsol, which in a charged cell gives a BRMIX warning, as it starts from neutral atoms. Every run is a single point at a structure that r²SCAN relaxed in our DFT code, in a cell that a learned potential had quenched. A defect's structure is a minimum from a search about one site. It needn't be the lowest there, nor its charge the stable one. The cell has one defect for about 100 O, and a uniform background cancels any charge. Its O are matched to the perfect film's by the least movement, which also names any vacant site, and a distance from the defect is from the nearest of that site and its H. r²SCAN and LAK are meta-GGAs, and HSE06 is a screened hybrid. A quadrupole coupling, as NMR sees it, is C_Q = eQV_zz/h, where V_zz is the largest principal value in size of the electric field gradient at the nucleus, with the atoms at rest and no spin. η is that tensor's asymmetry, from 0 to 1, and near 1 the sign of C_Q means little. Q is 2.85783 for ²H, −25.58 for ¹⁷O, 772 for ¹¹⁵In, 107 for ⁷¹Ga and 122 for ⁶⁷Zn, in mb (Pyykkö, Mol. Phys. 116, 1328, 2018), the last good to 8%. The cores are frozen, so their polarisation is left out. The atoms described are any H, any hydroxyl's O, the nearest metal to any H on metal and, where electrons are trapped, the nearby metal or pair of metals whose spheres gain most s electrons in r²SCAN. Beside an H, those must also match the metals that hold the electrons in our DFT code. If that leaves no O or no metal, the most changed one is added, which is that within 4 Å whose 1s level the defect moves most, up or down. In, Ga and Zn count as bonded to O within 2.65, 2.35 and 2.5 Å, and to H within 2.45, 2.2 and 2.25, and H to O within 1.3. Against PySCF's r²SCAN with all electrons in 11 small molecules, the gradients at In, Ga and Zn were on average 10 to 12% too small with the usual potentials, and 2 to 4% with semicore ones, which free the next s and p shells. With either they were about 4% too small at O, and 3% too large at H. In four cells of amorphous InGaZnO₄, semicore potentials raised In's by 10%, Ga's by 9% and Zn's by 4%. No value here is corrected for that. In five defects' cells with the usual potentials, a cutoff of 600 eV or four k-points moved an element's in r²SCAN by under 1% on average. No larger cell was tried, and no second code has repeated a film. Against seven measured couplings of Zn, Ga and O in crystalline oxides and hydroxides, r²SCAN's median miss was 20%, which misses our bar of 15%, LAK's 20% and HSE06's 18%. r²SCAN's were 20 to 26% too small at three Ga, 43% at the one Zn, and up to 17% too large at three O. With semicore potentials, which we tried afterwards, its median miss was 18%. We found none at In or H, or in a film."], "members": [{"member": "cell 3, site 92, from a search of the whole cell, Ga 45 (3 O)", "note": "Its form leaves a lasting rearrangement of the film. Its form is of a sort that in HSE06 is almost never as stable as charge +1, except in Ga-rich films with no In. Its form relaxes to another structure in HSE06.", "r²SCAN": 16.1, "LAK": 17.3, "HSE06": 17.4}, {"member": "cell 4, site 78, Ga 38 (3 O)", "note": "Its form leaves a lasting rearrangement of the film. Its form is of a sort that in HSE06 is almost never as stable as charge +1, except in Ga-rich films with no In.", "r²SCAN": 19.0, "LAK": 19.9, "HSE06": 19.8}, {"member": "cell 4, site 78, Ga 46 (3 O)", "note": "Its form leaves a lasting rearrangement of the film. Its form is of a sort that in HSE06 is almost never as stable as charge +1, except in Ga-rich films with no In.", "r²SCAN": 23.9, "LAK": 24.6, "HSE06": 25.0}, {"member": "cell 5, site 103, Ga 36 (3 O)", "note": "Its form is shallow in r²SCAN, and may ionise in a larger cell. Its form is of a sort that in HSE06 is almost never as stable as charge +1, except in Ga-rich films with no In.", "r²SCAN": 17.3, "LAK": 18.2, "HSE06": 18.4}, {"member": "cell 6, site 164, Ga 33 (3 O)", "note": "Its form is shallow in r²SCAN, and may ionise in a larger cell. Its form leaves a lasting rearrangement of the film. Its form is of a sort that in HSE06 is almost never as stable as charge +1, except in Ga-rich films with no In.", "r²SCAN": 20.9, "LAK": 20.0, "HSE06": 21.2}, {"member": "cell 7, site 124, Ga 29 (3 O)", "note": "Its form leaves a lasting rearrangement of the film. Its form lies over another that a wider search found at its site. Its form is of a sort that in HSE06 is almost never as stable as charge +1, except in Ga-rich films with no In.", "r²SCAN": 24.7, "LAK": 25.0, "HSE06": 25.8}], "agreement": {"margin": 0.2, "all methods": {"on_each_member's_sign": {"agree": 6, "disagree": 0}, "on_each_pair's_order": {"disagree": 0, "too_close_to_tell": 1}}, "LAK against r²SCAN": {"on_each_member's_sign": {"agree": 6, "disagree": 0}, "on_each_pair's_order": {"disagree": 0, "too_close_to_tell": 1}, "mean_difference": 0.517, "mean_absolute_difference_as_percent_of_the_mean_size": 4.0, "mean_absolute_difference_in_changes_between_members_as_percent_of_their_mean_size": 19.3}, "HSE06 against r²SCAN": {"on_each_member's_sign": {"agree": 6, "disagree": 0}, "on_each_pair's_order": {"agree": 15, "disagree": 0}, "mean_difference": 0.95, "mean_absolute_difference_as_percent_of_the_mean_size": 4.7, "mean_absolute_difference_in_changes_between_members_as_percent_of_their_mean_size": 9.1}}}]}